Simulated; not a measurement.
{"material": "Pt in Mo at 500 K", "family": "solutes at the grain boundaries of liners, plugs and other chip metals", "design": {"metal": "Mo", "solute": "Pt", "kelvin": 500}, "subject": "A solute's segregation to high-angle grain boundaries of a metal", "method": "The DFT code: r²SCAN with PAW at 420 eV and Gaussian smearing of 0.2 eV, extrapolated to none, with spin where the host is Co, and a starting spin on solutes that may keep one. One solute lies in a crystal of 96 to 128 atoms, or at one of three high-angle boundaries in a periodic bicrystal of 80 to 112. The learned potential PET-OMat (or PET-MAD, for Ti, and for O and F in Co, Mo and W) picks up to four sites at each, and DFT relaxes them. The boundaries' widths, the harmonic vibrations and the thermal expansion come from such a potential. White and Coghlan's isotherm combines the sites. Each energy is corrected, from DFT's stress, for the strain that the cell would release if the grain could swell or the boundary widen. The boundary's stiffness is the potential's.", "check_against_measurements": {"summary": "No usable free energy of one solute was found measured in any of these metals, so the checks are on others. On fourteen pairs in Cu, Ni, Al, Pt and Nb, the change between two solutes was 0.28 eV off, against 0.46 for predicting no change, and on ten in Fe it was 0.55 against 0.35, mostly since P and S were 1.1 and 0.7 eV too strong, with nearly every large change in the right direction. The measured values were about 0.6 of ours, so the error grows with the strength. Four pairs in hcp metals were checked, which is too few for a verdict. Ca and Y in Mg (−0.37 and −0.25 eV) were near the −0.32 and −0.27 that we derived from single boundaries' profiles (Mouhib 2024, whose own value from the peak is about −0.16, and Robson 2016). Co and Cr in Zr were too strong by 1.2 and 0.5 eV, against tracer diffusion's −0.07 and 0 (Corvalán Moya 2007), and the cause is unchecked. In an as-grown Ru film, which needn't be at equilibrium, one impurity that segregates in our calculation wasn't enriched at the boundaries (Wang and co-workers). Nothing checks the deepest site or the added volume, and the clean boundaries' energies, which the reports print, failed a check against hot metals, by threefold in W and Mo.", "properties": {"free energy of segregation to the boundaries": {"bar": "unchecked", "least_change_taken_as_resolved": "0.7 eV"}}, "failed": {"a clean boundary's energy": "an error in a change of 0.60 in the logarithm, against a bar of 0.30 and 0.50 for predicting no change"}}, "limits": "Three ordered boundaries stand for a polycrystal's. The sites fill independently, so solutes neither attract nor repel one another, beyond their own images 5 to 10 Å away. Whether the solute would dissolve or precipitate isn't tested. A site is set aside if the boundary rebuilds around it and stays so without the solute. In the small cell one grain can slide about 1 Å towards a solute. Such sites are kept, and their number is rough. A solute with no preference comes out near −0.05 eV, since the sites that are counted can make several monolayers. The boundaries in Ti, hcp Co and Au include twins or other boundaries of low energy, since some that are more general rebuild in the potential. r²SCAN in the DFT code gives hcp Co a fault of −75 mJ/m², against a measured 27 (Korner 1983), and magnetises Pd, which is held nonmagnetic here. The causes are unchecked. A solute with spin starts from one state in each cell, and no lower one is sought. In test cells of non-magnetic metals, of which only Cu's had a grain boundary, other starts lowered none by more than 0.13 eV, except Co in Au (0.7 eV). At the twist boundaries of Ti and hcp Co, the k-mesh lacks some of the cell's symmetry along its long axis, which the DFT code may warn of. The effect wasn't measured.", "values": [{"property": "volume that one dissolved atom adds", "value": -0.384, "unit": "Å³"}, {"property": "free energy of segregation to the boundaries", "value": -1.394, "unit": "eV"}, {"property": "segregation energy at the deepest site that was calculated", "value": -1.847, "unit": "eV"}], "free_energy_of_segregation_eV_by_kelvin": {"400": -1.436, "500": -1.394, "600": -1.357, "700": -1.321, "800": -1.285, "900": -1.25}, "report": "Mo is bcc here, with a = 3.151 Å and a bulk modulus of 271 GPa.\nIn the grain, Pt (in place of one Mo, 14 neighbours at 2.79–3.10 Å and the next at 4.46) changes the volume by -0.38 Å³, or -2% of one Mo atom's. The learned potential PET-OMat relaxed that cell, and r²SCAN's forces on it were too small to ask for a further step.\nThe energy to move one Pt from the grain to each site, without vibrations, so that a negative one attracts it. The learned potential PET-OMat picked and first relaxed these sites, and r²SCAN in the DFT code relaxed them further wherever its forces asked for that. A site's number names a place in that clean boundary, and is the same for every solute in this metal. Its count can take in other sites that are nearly alike.\n  Σ3(111) tilt, clean 2.05 J/m² at 0 K:\n    -1.42 eV, counted as 5.8 sites/nm² (in place of one Mo, 0.0 Å from site 3, 14 neighbours at 2.80–3.27 Å and the next at 4.44)\n    -1.39 eV, counted as 11.6 sites/nm² (in place of one Mo, 0.2 Å from site 1, with like sites only 2.45 Å apart, 11 neighbours at 2.51–3.00 Å and the next at 4.08)\n  Σ5(310) tilt, clean 1.83 J/m² at 0 K:\n    -0.95 eV, counted as 12.7 sites/nm² (in place of one Mo, 0.2 Å from site 2, with like sites only 2.54 Å apart, 13 neighbours at 2.57–3.48 Å and the next at 4.07)\n    -0.91 eV, counted as 6.4 sites/nm² (in place of one Mo, 0.3 Å from site 1, 14 neighbours at 2.62–3.40 Å and the next at 4.01)\n    -0.71 eV, counted as 12.7 sites/nm² (in place of one Mo, 0.1 Å from site 3, 13 neighbours at 2.67–3.20 Å and the next at 4.11)\n  Σ5(210) tilt, clean 2.24 J/m² at 0 K:\n    -1.85 eV, counted as 4.5 sites/nm² (in place of one Mo, 0.2 Å from site 1, 12 neighbours at 2.58–3.14 Å and the next at 4.19)\n    -1.70 eV, counted as 4.5 sites/nm² (in place of one Mo, 0.2 Å from site 3, 12 neighbours at 2.57–3.26 Å and the next at 3.86)\n    -1.67 eV, counted as 4.5 sites/nm² (in place of one Mo, 0.2 Å from site 4, 12 neighbours at 2.56–3.27 Å and the next at 3.85)\nTo the three boundaries together, at 500 K and a quarter of a monolayer, the free energy of segregation is -1.39 eV. It would be -1.60 without the vibrations and thermal expansion, which are the learned potential's, on the structures that it relaxed.", "cells": [{"cell": "clean grain", "k_mesh": [6, 6, 6], "energy_eV": -635852.1504372944, "stress_GPa": [[0.0661, 0.0, -0.0], [0.0, 0.0661, 0.0], [-0.0, 0.0, 0.0661]], "total_site_moment_bohr_magnetons": 0.0, "start_made_by": "the ideal lattice", "start_angstrom": {"symbols": ["Mo", "Mo", "Mo", "Mo", "Mo", "Mo", "Mo", "Mo", "Mo", "Mo", "Mo", "Mo", "Mo", "Mo", "Mo", "Mo", "Mo", "Mo", "Mo", "Mo", "Mo", "Mo", "Mo", "Mo", "Mo", "Mo", "Mo", "Mo", "Mo", "Mo", "Mo", "Mo", "Mo", "Mo", "Mo", "Mo", "Mo", "Mo", "Mo", "Mo", "Mo", "Mo", "Mo", "Mo", "Mo", "Mo", "Mo", "Mo", "Mo", "Mo", "Mo", "Mo", "Mo", "Mo", "Mo", "Mo", "Mo", "Mo", "Mo", "Mo", "Mo", "Mo", "Mo", "Mo", "Mo", "Mo", "Mo", "Mo", "Mo", "Mo", "Mo", "Mo", "Mo", "Mo", "Mo", "Mo", "Mo", "Mo", "Mo", "Mo", "Mo", "Mo", "Mo", "Mo", "Mo", "Mo", "Mo", "Mo", "Mo", "Mo", "Mo", "Mo", "Mo", "Mo", "Mo", "Mo", "Mo", "Mo", "Mo", "Mo", "Mo", "Mo", "Mo", "Mo", "Mo", "Mo", "Mo", "Mo", "Mo", "Mo", "Mo", "Mo", "Mo", "Mo", "Mo", "Mo", "Mo", "Mo", "Mo", "Mo", "Mo", "Mo", "Mo", "Mo", "Mo", "Mo", "Mo", "Mo"], "cell": [[12.6044, 0.0, 0.0], [0.0, 12.6044, 0.0], [0.0, 0.0, 12.6044]], "positions": [[0.0, 0.0, 0.0], [1.57555, 1.57555, 1.57555], [0.0, 0.0, 3.1511], [1.57555, 1.57555, 4.72665], [0.0, 0.0, 6.3022], [1.57555, 1.57555, 7.87775], [0.0, 0.0, 9.4533], [1.57555, 1.57555, 11.02885], [0.0, 3.1511, 0.0], [1.57555, 4.72665, 1.57555], [0.0, 3.1511, 3.1511], [1.57555, 4.72665, 4.72665], [0.0, 3.1511, 6.3022], [1.57555, 4.72665, 7.87775], [0.0, 3.1511, 9.4533], [1.57555, 4.72665, 11.02885], [0.0, 6.3022, 0.0], [1.57555, 7.87775, 1.57555], [0.0, 6.3022, 3.1511], [1.57555, 7.87775, 4.72665], [0.0, 6.3022, 6.3022], [1.57555, 7.87775, 7.87775], [0.0, 6.3022, 9.4533], [1.57555, 7.87775, 11.02885], [0.0, 9.4533, 0.0], [1.57555, 11.02885, 1.57555], [0.0, 9.4533, 3.1511], [1.57555, 11.02885, 4.72665], [0.0, 9.4533, 6.3022], [1.57555, 11.02885, 7.87775], [0.0, 9.4533, 9.4533], [1.57555, 11.02885, 11.02885], [3.1511, 0.0, 0.0], [4.72665, 1.57555, 1.57555], [3.1511, 0.0, 3.1511], [4.72665, 1.57555, 4.72665], [3.1511, 0.0, 6.3022], [4.72665, 1.57555, 7.87775], [3.1511, 0.0, 9.4533], [4.72665, 1.57555, 11.02885], [3.1511, 3.1511, 0.0], [4.72665, 4.72665, 1.57555], [3.1511, 3.1511, 3.1511], [4.72665, 4.72665, 4.72665], [3.1511, 3.1511, 6.3022], [4.72665, 4.72665, 7.87775], [3.1511, 3.1511, 9.4533], [4.72665, 4.72665, 11.02885], [3.1511, 6.3022, 0.0], [4.72665, 7.87775, 1.57555], [3.1511, 6.3022, 3.1511], [4.72665, 7.87775, 4.72665], [3.1511, 6.3022, 6.3022], [4.72665, 7.87775, 7.87775], [3.1511, 6.3022, 9.4533], [4.72665, 7.87775, 11.02885], [3.1511, 9.4533, 0.0], [4.72665, 11.02885, 1.57555], [3.1511, 9.4533, 3.1511], [4.72665, 11.02885, 4.72665], [3.1511, 9.4533, 6.3022], [4.72665, 11.02885, 7.87775], [3.1511, 9.4533, 9.4533], [4.72665, 11.02885, 11.02885], [6.3022, 0.0, 0.0], [7.87775, 1.57555, 1.57555], [6.3022, 0.0, 3.1511], [7.87775, 1.57555, 4.72665], [6.3022, 0.0, 6.3022], [7.87775, 1.57555, 7.87775], [6.3022, 0.0, 9.4533], [7.87775, 1.57555, 11.02885], [6.3022, 3.1511, 0.0], [7.87775, 4.72665, 1.57555], [6.3022, 3.1511, 3.1511], [7.87775, 4.72665, 4.72665], [6.3022, 3.1511, 6.3022], [7.87775, 4.72665, 7.87775], [6.3022, 3.1511, 9.4533], [7.87775, 4.72665, 11.02885], [6.3022, 6.3022, 0.0], [7.87775, 7.87775, 1.57555], [6.3022, 6.3022, 3.1511], [7.87775, 7.87775, 4.72665], [6.3022, 6.3022, 6.3022], [7.87775, 7.87775, 7.87775], [6.3022, 6.3022, 9.4533], [7.87775, 7.87775, 11.02885], [6.3022, 9.4533, 0.0], [7.87775, 11.02885, 1.57555], [6.3022, 9.4533, 3.1511], [7.87775, 11.02885, 4.72665], [6.3022, 9.4533, 6.3022], [7.87775, 11.02885, 7.87775], [6.3022, 9.4533, 9.4533], [7.87775, 11.02885, 11.02885], [9.4533, 0.0, 0.0], [11.02885, 1.57555, 1.57555], [9.4533, 0.0, 3.1511], [11.02885, 1.57555, 4.72665], [9.4533, 0.0, 6.3022], [11.02885, 1.57555, 7.87775], [9.4533, 0.0, 9.4533], [11.02885, 1.57555, 11.02885], [9.4533, 3.1511, 0.0], [11.02885, 4.72665, 1.57555], [9.4533, 3.1511, 3.1511], [11.02885, 4.72665, 4.72665], [9.4533, 3.1511, 6.3022], [11.02885, 4.72665, 7.87775], [9.4533, 3.1511, 9.4533], [11.02885, 4.72665, 11.02885], [9.4533, 6.3022, 0.0], [11.02885, 7.87775, 1.57555], [9.4533, 6.3022, 3.1511], [11.02885, 7.87775, 4.72665], [9.4533, 6.3022, 6.3022], [11.02885, 7.87775, 7.87775], [9.4533, 6.3022, 9.4533], [11.02885, 7.87775, 11.02885], [9.4533, 9.4533, 0.0], [11.02885, 11.02885, 1.57555], [9.4533, 9.4533, 3.1511], [11.02885, 11.02885, 4.72665], [9.4533, 9.4533, 6.3022], [11.02885, 11.02885, 7.87775], [9.4533, 9.4533, 9.4533], [11.02885, 11.02885, 11.02885]]}, "relaxed_by_dft_angstrom": {"symbols": ["Mo", "Mo", "Mo", "Mo", "Mo", "Mo", "Mo", "Mo", "Mo", "Mo", "Mo", "Mo", "Mo", "Mo", "Mo", "Mo", "Mo", "Mo", "Mo", "Mo", "Mo", "Mo", "Mo", "Mo", "Mo", "Mo", "Mo", "Mo", "Mo", "Mo", "Mo", "Mo", "Mo", "Mo", "Mo", "Mo", "Mo", "Mo", "Mo", "Mo", "Mo", "Mo", "Mo", "Mo", "Mo", "Mo", "Mo", "Mo", "Mo", "Mo", "Mo", "Mo", "Mo", "Mo", "Mo", "Mo", "Mo", "Mo", "Mo", "Mo", "Mo", "Mo", "Mo", "Mo", "Mo", "Mo", "Mo", "Mo", "Mo", "Mo", "Mo", "Mo", "Mo", "Mo", "Mo", "Mo", "Mo", "Mo", "Mo", "Mo", "Mo", "Mo", "Mo", "Mo", "Mo", "Mo", "Mo", "Mo", "Mo", "Mo", "Mo", "Mo", "Mo", "Mo", "Mo", "Mo", "Mo", "Mo", "Mo", "Mo", "Mo", "Mo", "Mo", "Mo", "Mo", "Mo", "Mo", "Mo", "Mo", "Mo", "Mo", "Mo", "Mo", "Mo", "Mo", "Mo", "Mo", "Mo", "Mo", "Mo", "Mo", "Mo", "Mo", "Mo", "Mo", "Mo", "Mo", "Mo"], "cell": [[12.6044, 0.0, 0.0], [0.0, 12.6044, 0.0], [0.0, 0.0, 12.6044]], "positions": [[0.0, 0.0, 0.0], [1.57555, 1.57555, 1.57555], [0.0, 0.0, 3.1511], [1.57555, 1.57555, 4.72665], [0.0, 0.0, 6.3022], [1.57555, 1.57555, 7.87775], [0.0, 0.0, 9.4533], [1.57555, 1.57555, 11.02885], [0.0, 3.1511, 0.0], [1.57555, 4.72665, 1.57555], [0.0, 3.1511, 3.1511], [1.57555, 4.72665, 4.72665], [0.0, 3.1511, 6.3022], [1.57555, 4.72665, 7.87775], [0.0, 3.1511, 9.4533], [1.57555, 4.72665, 11.02885], [0.0, 6.3022, 0.0], [1.57555, 7.87775, 1.57555], [0.0, 6.3022, 3.1511], [1.57555, 7.87775, 4.72665], [0.0, 6.3022, 6.3022], [1.57555, 7.87775, 7.87775], [0.0, 6.3022, 9.4533], [1.57555, 7.87775, 11.02885], [0.0, 9.4533, 0.0], [1.57555, 11.02885, 1.57555], [0.0, 9.4533, 3.1511], [1.57555, 11.02885, 4.72665], [0.0, 9.4533, 6.3022], [1.57555, 11.02885, 7.87775], [0.0, 9.4533, 9.4533], [1.57555, 11.02885, 11.02885], [3.1511, 0.0, 0.0], [4.72665, 1.57555, 1.57555], [3.1511, 0.0, 3.1511], [4.72665, 1.57555, 4.72665], [3.1511, 0.0, 6.3022], [4.72665, 1.57555, 7.87775], [3.1511, 0.0, 9.4533], [4.72665, 1.57555, 11.02885], [3.1511, 3.1511, 0.0], [4.72665, 4.72665, 1.57555], [3.1511, 3.1511, 3.1511], [4.72665, 4.72665, 4.72665], [3.1511, 3.1511, 6.3022], [4.72665, 4.72665, 7.87775], [3.1511, 3.1511, 9.4533], [4.72665, 4.72665, 11.02885], [3.1511, 6.3022, 0.0], [4.72665, 7.87775, 1.57555], [3.1511, 6.3022, 3.1511], [4.72665, 7.87775, 4.72665], [3.1511, 6.3022, 6.3022], [4.72665, 7.87775, 7.87775], [3.1511, 6.3022, 9.4533], [4.72665, 7.87775, 11.02885], [3.1511, 9.4533, 0.0], [4.72665, 11.02885, 1.57555], [3.1511, 9.4533, 3.1511], [4.72665, 11.02885, 4.72665], [3.1511, 9.4533, 6.3022], [4.72665, 11.02885, 7.87775], [3.1511, 9.4533, 9.4533], [4.72665, 11.02885, 11.02885], [6.3022, 0.0, 0.0], [7.87775, 1.57555, 1.57555], [6.3022, 0.0, 3.1511], [7.87775, 1.57555, 4.72665], [6.3022, 0.0, 6.3022], [7.87775, 1.57555, 7.87775], [6.3022, 0.0, 9.4533], [7.87775, 1.57555, 11.02885], [6.3022, 3.1511, 0.0], [7.87775, 4.72665, 1.57555], [6.3022, 3.1511, 3.1511], [7.87775, 4.72665, 4.72665], [6.3022, 3.1511, 6.3022], [7.87775, 4.72665, 7.87775], [6.3022, 3.1511, 9.4533], [7.87775, 4.72665, 11.02885], [6.3022, 6.3022, 0.0], [7.87775, 7.87775, 1.57555], [6.3022, 6.3022, 3.1511], [7.87775, 7.87775, 4.72665], [6.3022, 6.3022, 6.3022], [7.87775, 7.87775, 7.87775], [6.3022, 6.3022, 9.4533], [7.87775, 7.87775, 11.02885], [6.3022, 9.4533, 0.0], [7.87775, 11.02885, 1.57555], [6.3022, 9.4533, 3.1511], [7.87775, 11.02885, 4.72665], [6.3022, 9.4533, 6.3022], [7.87775, 11.02885, 7.87775], [6.3022, 9.4533, 9.4533], [7.87775, 11.02885, 11.02885], [9.4533, 0.0, 0.0], [11.02885, 1.57555, 1.57555], [9.4533, 0.0, 3.1511], [11.02885, 1.57555, 4.72665], [9.4533, 0.0, 6.3022], [11.02885, 1.57555, 7.87775], [9.4533, 0.0, 9.4533], [11.02885, 1.57555, 11.02885], [9.4533, 3.1511, 0.0], [11.02885, 4.72665, 1.57555], [9.4533, 3.1511, 3.1511], [11.02885, 4.72665, 4.72665], [9.4533, 3.1511, 6.3022], [11.02885, 4.72665, 7.87775], [9.4533, 3.1511, 9.4533], [11.02885, 4.72665, 11.02885], [9.4533, 6.3022, 0.0], [11.02885, 7.87775, 1.57555], [9.4533, 6.3022, 3.1511], [11.02885, 7.87775, 4.72665], [9.4533, 6.3022, 6.3022], [11.02885, 7.87775, 7.87775], [9.4533, 6.3022, 9.4533], [11.02885, 7.87775, 11.02885], [9.4533, 9.4533, 0.0], [11.02885, 11.02885, 1.57555], [9.4533, 9.4533, 3.1511], [11.02885, 11.02885, 4.72665], [9.4533, 9.4533, 6.3022], [11.02885, 11.02885, 7.87775], [9.4533, 9.4533, 9.4533], [11.02885, 11.02885, 11.02885]]}}, {"cell": "grain with one Pt", "site": "in place of one Mo, 14 neighbours at 2.79–3.10 Å and the next at 4.46", "energy_from_the_grain_eV": 0.0, "k_mesh": [6, 6, 6], "energy_eV": -643421.0104876417, "stress_GPa": [[0.118, 0.0, -0.0], [0.0, 0.118, -0.0], [-0.0, -0.0, 0.118]], "total_site_moment_bohr_magnetons": 0.0, "start_made_by": "relaxation in the learned potential PET-OMat", "start_angstrom": {"symbols": ["Pt", "Mo", "Mo", "Mo", "Mo", "Mo", "Mo", "Mo", "Mo", "Mo", "Mo", "Mo", "Mo", "Mo", "Mo", "Mo", "Mo", "Mo", "Mo", "Mo", "Mo", "Mo", "Mo", "Mo", "Mo", "Mo", "Mo", "Mo", "Mo", "Mo", "Mo", "Mo", "Mo", "Mo", "Mo", "Mo", "Mo", "Mo", "Mo", "Mo", "Mo", "Mo", "Mo", "Mo", "Mo", "Mo", "Mo", "Mo", "Mo", "Mo", "Mo", "Mo", "Mo", "Mo", "Mo", "Mo", "Mo", "Mo", "Mo", "Mo", "Mo", "Mo", "Mo", "Mo", "Mo", "Mo", "Mo", "Mo", "Mo", "Mo", "Mo", "Mo", "Mo", "Mo", "Mo", "Mo", "Mo", "Mo", "Mo", "Mo", "Mo", "Mo", "Mo", "Mo", "Mo", "Mo", "Mo", "Mo", "Mo", "Mo", "Mo", "Mo", "Mo", "Mo", "Mo", "Mo", "Mo", "Mo", "Mo", "Mo", "Mo", "Mo", "Mo", "Mo", "Mo", "Mo", "Mo", "Mo", "Mo", "Mo", "Mo", "Mo", "Mo", "Mo", "Mo", "Mo", "Mo", "Mo", "Mo", "Mo", "Mo", "Mo", "Mo", "Mo", "Mo", "Mo", "Mo", "Mo"], "cell": [[12.6044, 0.0, 0.0], [0.0, 12.6044, 0.0], [0.0, 0.0, 12.6044]], "positions": [[0.000457, 0.001355, 0.004553], [1.608901, 1.609799, 1.612996], [0.000457, 0.001355, 3.104577], [1.573873, 1.574771, 4.731184], [0.000457, 0.001355, 6.306753], [1.573873, 1.574771, 7.882322], [0.000457, 0.001355, 9.508929], [1.608901, 1.609799, 11.000509], [0.000457, 3.101379, 0.004553], [1.573873, 4.727987, 1.577968], [0.000457, 3.153266, 3.156463], [1.574885, 4.727615, 4.730812], [0.000457, 3.148421, 6.306753], [1.574885, 4.727615, 7.882693], [0.000457, 3.153266, 9.457043], [1.573873, 4.727987, 11.035538], [0.000457, 6.303555, 0.004553], [1.573873, 7.879124, 1.577968], [0.000457, 6.303555, 3.151618], [1.574885, 7.879496, 4.730812], [0.000457, 6.303555, 6.306753], [1.574885, 7.879496, 7.882693], [0.000457, 6.303555, 9.461888], [1.573873, 7.879124, 11.035538], [0.000457, 9.505732, 0.004553], [1.608901, 10.997312, 1.612996], [0.000457, 9.453845, 3.156463], [1.573873, 11.03234, 4.731184], [0.000457, 9.45869, 6.306753], [1.573873, 11.03234, 7.882322], [0.000457, 9.453845, 9.457043], [1.608901, 10.997312, 11.000509], [3.100481, 0.001355, 0.004553], [4.727088, 1.574771, 1.577968], [3.152368, 0.001355, 3.156463], [4.726717, 1.575783, 4.730812], [3.147522, 0.001355, 6.306753], [4.726717, 1.575783, 7.882693], [3.152368, 0.001355, 9.457043], [4.727088, 1.574771, 11.035538], [3.152368, 3.153266, 0.004553], [4.726717, 4.727615, 1.57898], [3.161552, 3.16245, 3.165647], [4.727231, 4.728129, 4.731327], [3.150386, 3.151284, 6.306753], [4.727231, 4.728129, 7.882179], [3.161552, 3.16245, 9.447859], [4.726717, 4.727615, 11.034525], [3.147522, 6.303555, 0.004553], [4.726717, 7.879496, 1.57898], [3.150386, 6.303555, 3.154481], [4.727231, 7.878982, 4.731327], [3.153065, 6.303555, 6.306753], [4.727231, 7.878982, 7.882179], [3.150386, 6.303555, 9.459024], [4.726717, 7.879496, 11.034525], [3.152368, 9.453845, 0.004553], [4.727088, 11.03234, 1.577968], [3.161552, 9.444661, 3.165647], [4.726717, 11.031328, 4.730812], [3.150386, 9.455827, 6.306753], [4.726717, 11.031328, 7.882693], [3.161552, 9.444661, 9.447859], [4.727088, 11.03234, 11.035538], [6.302657, 0.001355, 0.004553], [7.878226, 1.574771, 1.577968], [6.302657, 0.001355, 3.151618], [7.878598, 1.575783, 4.730812], [6.302657, 0.001355, 6.306753], [7.878598, 1.575783, 7.882693], [6.302657, 0.001355, 9.461888], [7.878226, 1.574771, 11.035538], [6.302657, 3.148421, 0.004553], [7.878598, 4.727615, 1.57898], [6.302657, 3.151284, 3.154481], [7.878084, 4.728129, 4.731327], [6.302657, 3.153963, 6.306753], [7.878084, 4.728129, 7.882179], [6.302657, 3.151284, 9.459024], [7.878598, 4.727615, 11.034525], [6.302657, 6.303555, 0.004553], [7.878598, 7.879496, 1.57898], [6.302657, 6.303555, 3.15716], [7.878084, 7.878982, 4.731327], [6.302657, 6.303555, 6.306753], [7.878084, 7.878982, 7.882179], [6.302657, 6.303555, 9.456345], [7.878598, 7.879496, 11.034525], [6.302657, 9.45869, 0.004553], [7.878226, 11.03234, 1.577968], [6.302657, 9.455827, 3.154481], [7.878598, 11.031328, 4.730812], [6.302657, 9.453148, 6.306753], [7.878598, 11.031328, 7.882693], [6.302657, 9.455827, 9.459024], [7.878226, 11.03234, 11.035538], [9.504833, 0.001355, 0.004553], [10.996414, 1.609799, 1.612996], [9.452947, 0.001355, 3.156463], [11.031442, 1.574771, 4.731184], [9.457792, 0.001355, 6.306753], [11.031442, 1.574771, 7.882322], [9.452947, 0.001355, 9.457043], [10.996414, 1.609799, 11.000509], [9.452947, 3.153266, 0.004553], [11.031442, 4.727987, 1.577968], [9.443763, 3.16245, 3.165647], [11.03043, 4.727615, 4.730812], [9.454929, 3.151284, 6.306753], [11.03043, 4.727615, 7.882693], [9.443763, 3.16245, 9.447859], [11.031442, 4.727987, 11.035538], [9.457792, 6.303555, 0.004553], [11.031442, 7.879124, 1.577968], [9.454929, 6.303555, 3.154481], [11.03043, 7.879496, 4.730812], [9.45225, 6.303555, 6.306753], [11.03043, 7.879496, 7.882693], [9.454929, 6.303555, 9.459024], [11.031442, 7.879124, 11.035538], [9.452947, 9.453845, 0.004553], [10.996414, 10.997312, 1.612996], [9.443763, 9.444661, 3.165647], [11.031442, 11.03234, 4.731184], [9.454929, 9.455827, 6.306753], [11.031442, 11.03234, 7.882322], [9.443763, 9.444661, 9.447859], [10.996414, 10.997312, 11.000509]]}, "relaxed_by_dft_angstrom": {"symbols": ["Pt", "Mo", "Mo", "Mo", "Mo", "Mo", "Mo", "Mo", "Mo", "Mo", "Mo", "Mo", "Mo", "Mo", "Mo", "Mo", "Mo", "Mo", "Mo", "Mo", "Mo", "Mo", "Mo", "Mo", "Mo", "Mo", "Mo", "Mo", "Mo", "Mo", "Mo", "Mo", "Mo", "Mo", "Mo", "Mo", "Mo", "Mo", "Mo", "Mo", "Mo", "Mo", "Mo", "Mo", "Mo", "Mo", "Mo", "Mo", "Mo", "Mo", "Mo", "Mo", "Mo", "Mo", "Mo", "Mo", "Mo", "Mo", "Mo", "Mo", "Mo", "Mo", "Mo", "Mo", "Mo", "Mo", "Mo", "Mo", "Mo", "Mo", "Mo", "Mo", "Mo", "Mo", "Mo", "Mo", "Mo", "Mo", "Mo", "Mo", "Mo", "Mo", "Mo", "Mo", "Mo", "Mo", "Mo", "Mo", "Mo", "Mo", "Mo", "Mo", "Mo", "Mo", "Mo", "Mo", "Mo", "Mo", "Mo", "Mo", "Mo", "Mo", "Mo", "Mo", "Mo", "Mo", "Mo", "Mo", "Mo", "Mo", "Mo", "Mo", "Mo", "Mo", "Mo", "Mo", "Mo", "Mo", "Mo", "Mo", "Mo", "Mo", "Mo", "Mo", "Mo", "Mo", "Mo", "Mo"], "cell": [[12.6044, 0.0, 0.0], [0.0, 12.6044, 0.0], [0.0, 0.0, 12.6044]], "positions": [[0.000457, 0.001355, 0.004553], [1.608901, 1.609799, 1.612996], [0.000457, 0.001355, 3.104577], [1.573873, 1.574771, 4.731184], [0.000457, 0.001355, 6.306753], [1.573873, 1.574771, 7.882322], [0.000457, 0.001355, 9.508929], [1.608901, 1.609799, 11.000509], [0.000457, 3.101379, 0.004553], [1.573873, 4.727987, 1.577968], [0.000457, 3.153266, 3.156463], [1.574885, 4.727615, 4.730812], [0.000457, 3.148421, 6.306753], [1.574885, 4.727615, 7.882693], [0.000457, 3.153266, 9.457043], [1.573873, 4.727987, 11.035538], [0.000457, 6.303555, 0.004553], [1.573873, 7.879124, 1.577968], [0.000457, 6.303555, 3.151618], [1.574885, 7.879496, 4.730812], [0.000457, 6.303555, 6.306753], [1.574885, 7.879496, 7.882693], [0.000457, 6.303555, 9.461888], [1.573873, 7.879124, 11.035538], [0.000457, 9.505732, 0.004553], [1.608901, 10.997312, 1.612996], [0.000457, 9.453845, 3.156463], [1.573873, 11.03234, 4.731184], [0.000457, 9.45869, 6.306753], [1.573873, 11.03234, 7.882322], [0.000457, 9.453845, 9.457043], [1.608901, 10.997312, 11.000509], [3.100481, 0.001355, 0.004553], [4.727088, 1.574771, 1.577968], [3.152368, 0.001355, 3.156463], [4.726717, 1.575783, 4.730812], [3.147522, 0.001355, 6.306753], [4.726717, 1.575783, 7.882693], [3.152368, 0.001355, 9.457043], [4.727088, 1.574771, 11.035538], [3.152368, 3.153266, 0.004553], [4.726717, 4.727615, 1.57898], [3.161552, 3.16245, 3.165647], [4.727231, 4.728129, 4.731327], [3.150386, 3.151284, 6.306753], [4.727231, 4.728129, 7.882179], [3.161552, 3.16245, 9.447859], [4.726717, 4.727615, 11.034525], [3.147522, 6.303555, 0.004553], [4.726717, 7.879496, 1.57898], [3.150386, 6.303555, 3.154481], [4.727231, 7.878982, 4.731327], [3.153065, 6.303555, 6.306753], [4.727231, 7.878982, 7.882179], [3.150386, 6.303555, 9.459024], [4.726717, 7.879496, 11.034525], [3.152368, 9.453845, 0.004553], [4.727088, 11.03234, 1.577968], [3.161552, 9.444661, 3.165647], [4.726717, 11.031328, 4.730812], [3.150386, 9.455827, 6.306753], [4.726717, 11.031328, 7.882693], [3.161552, 9.444661, 9.447859], [4.727088, 11.03234, 11.035538], [6.302657, 0.001355, 0.004553], [7.878226, 1.574771, 1.577968], [6.302657, 0.001355, 3.151618], [7.878598, 1.575783, 4.730812], [6.302657, 0.001355, 6.306753], [7.878598, 1.575783, 7.882693], [6.302657, 0.001355, 9.461888], [7.878226, 1.574771, 11.035538], [6.302657, 3.148421, 0.004553], [7.878598, 4.727615, 1.57898], [6.302657, 3.151284, 3.154481], [7.878084, 4.728129, 4.731327], [6.302657, 3.153963, 6.306753], [7.878084, 4.728129, 7.882179], [6.302657, 3.151284, 9.459024], [7.878598, 4.727615, 11.034525], [6.302657, 6.303555, 0.004553], [7.878598, 7.879496, 1.57898], [6.302657, 6.303555, 3.15716], [7.878084, 7.878982, 4.731327], [6.302657, 6.303555, 6.306753], [7.878084, 7.878982, 7.882179], [6.302657, 6.303555, 9.456345], [7.878598, 7.879496, 11.034525], [6.302657, 9.45869, 0.004553], [7.878226, 11.03234, 1.577968], [6.302657, 9.455827, 3.154481], [7.878598, 11.031328, 4.730812], [6.302657, 9.453148, 6.306753], [7.878598, 11.031328, 7.882693], [6.302657, 9.455827, 9.459024], [7.878226, 11.03234, 11.035538], [9.504833, 0.001355, 0.004553], [10.996414, 1.609799, 1.612996], [9.452947, 0.001355, 3.156463], [11.031442, 1.574771, 4.731184], [9.457792, 0.001355, 6.306753], [11.031442, 1.574771, 7.882322], [9.452947, 0.001355, 9.457043], [10.996414, 1.609799, 11.000509], [9.452947, 3.153266, 0.004553], [11.031442, 4.727987, 1.577968], [9.443763, 3.16245, 3.165647], [11.03043, 4.727615, 4.730812], [9.454929, 3.151284, 6.306753], [11.03043, 4.727615, 7.882693], [9.443763, 3.16245, 9.447859], [11.031442, 4.727987, 11.035538], [9.457792, 6.303555, 0.004553], [11.031442, 7.879124, 1.577968], [9.454929, 6.303555, 3.154481], [11.03043, 7.879496, 4.730812], [9.45225, 6.303555, 6.306753], [11.03043, 7.879496, 7.882693], [9.454929, 6.303555, 9.459024], [11.031442, 7.879124, 11.035538], [9.452947, 9.453845, 0.004553], [10.996414, 10.997312, 1.612996], [9.443763, 9.444661, 3.165647], [11.031442, 11.03234, 4.731184], [9.454929, 9.455827, 6.306753], [11.031442, 11.03234, 7.882322], [9.443763, 9.444661, 9.447859], [10.996414, 10.997312, 11.000509]]}}, {"cell": "clean Σ3(111) tilt boundary", "k_mesh": [5, 5, 2], "energy_eV": -476871.49597638065, "stress_GPa": [[2.1327, -0.0106, -0.0031], [-0.0106, 2.119, -0.0477], [-0.0031, -0.0477, 0.9486]], "total_site_moment_bohr_magnetons": 0.0, "start_made_by": "relaxation in the learned potential PET-OMat", "start_angstrom": {"symbols": ["Mo", "Mo", "Mo", "Mo", "Mo", "Mo", "Mo", "Mo", "Mo", "Mo", "Mo", "Mo", "Mo", "Mo", "Mo", "Mo", "Mo", "Mo", "Mo", "Mo", "Mo", "Mo", "Mo", "Mo", "Mo", "Mo", "Mo", "Mo", "Mo", "Mo", "Mo", "Mo", "Mo", "Mo", "Mo", "Mo", "Mo", "Mo", "Mo", "Mo", "Mo", "Mo", "Mo", "Mo", "Mo", "Mo", "Mo", "Mo", "Mo", "Mo", "Mo", "Mo", "Mo", "Mo", "Mo", "Mo", "Mo", "Mo", "Mo", "Mo", "Mo", "Mo", "Mo", "Mo", "Mo", "Mo", "Mo", "Mo", "Mo", "Mo", "Mo", "Mo", "Mo", "Mo", "Mo", "Mo", "Mo", "Mo", "Mo", "Mo", "Mo", "Mo", "Mo", "Mo", "Mo", "Mo", "Mo", "Mo", "Mo", "Mo", "Mo", "Mo", "Mo", "Mo", "Mo", "Mo"], "cell": [[8.912657, 0.0, 0.0], [4.456328, 7.718587, 0.0], [-1.931076, 0.771859, 22.430559]], "positions": [[-0.902626, 1.562331, 17.290466], [1.399694, 2.72393, 18.512611], [3.628939, 4.012371, 19.229863], [-0.82497, 1.433999, 20.139424], [1.400977, 2.724007, 21.103054], [3.631038, 4.007791, 21.969558], [1.105023, 0.664023, 0.485486], [3.335085, 1.947806, 1.35199], [5.561031, 3.237814, 2.315621], [1.107122, 0.659443, 3.225182], [3.336367, 1.947883, 3.942433], [5.638687, 3.109482, 5.164578], [1.254547, 2.976905, 16.066221], [5.712955, 8.122096, 15.34456], [3.481143, 1.694458, 14.435229], [1.254851, 2.977047, 13.47698], [5.709964, 8.125701, 12.613772], [3.482292, 1.692371, 11.679407], [1.25377, 2.979443, 10.775637], [1.254262, 0.405406, 9.841272], [3.48121, 1.694767, 8.978065], [1.254918, 2.977355, 8.019815], [1.25127, 0.409011, 7.110484], [3.481514, 1.694908, 6.388823], [1.325538, 5.421625, 17.290466], [3.627858, 6.583223, 18.512611], [5.857103, 7.871664, 19.229863], [1.403195, 5.293293, 20.139424], [3.629141, 6.5833, 21.103054], [5.859202, 7.867084, 21.969558], [3.333187, 4.523316, 0.485486], [5.563249, 5.8071, 1.35199], [7.789195, 7.097108, 2.315621], [3.335286, 4.518736, 3.225182], [5.564531, 5.807177, 3.942433], [7.866851, 6.968776, 5.164578], [3.482712, 6.836199, 16.066221], [3.484791, 4.262803, 15.34456], [5.709307, 5.553752, 14.435229], [3.483015, 6.83634, 13.47698], [3.4818, 4.266408, 12.613772], [5.710456, 5.551664, 11.679407], [3.481934, 6.838736, 10.775637], [3.482426, 4.264699, 9.841272], [5.709375, 5.55406, 8.978065], [3.483082, 6.836649, 8.019815], [3.479435, 4.268304, 7.110484], [5.709678, 5.554202, 6.388823], [3.553702, 1.562331, 17.290466], [5.856023, 2.72393, 18.512611], [8.085267, 4.012371, 19.229863], [3.631359, 1.433999, 20.139424], [5.857305, 2.724007, 21.103054], [8.087367, 4.007791, 21.969558], [5.561351, 0.664023, 0.485486], [7.791413, 1.947806, 1.35199], [10.017359, 3.237814, 2.315621], [5.56345, 0.659443, 3.225182], [7.792695, 1.947883, 3.942433], [10.095016, 3.109482, 5.164578], [5.710876, 2.976905, 16.066221], [10.169283, 8.122096, 15.34456], [7.937472, 1.694458, 14.435229], [5.711179, 2.977047, 13.47698], [10.166292, 8.125701, 12.613772], [7.93862, 1.692371, 11.679407], [5.710098, 2.979443, 10.775637], [5.71059, 0.405406, 9.841272], [7.937539, 1.694767, 8.978065], [5.711246, 2.977355, 8.019815], [5.707599, 0.409011, 7.110484], [7.937842, 1.694908, 6.388823], [5.781867, 5.421625, 17.290466], [8.084187, 6.583223, 18.512611], [10.313432, 7.871664, 19.229863], [5.859523, 5.293293, 20.139424], [8.085469, 6.5833, 21.103054], [10.315531, 7.867084, 21.969558], [7.789516, 4.523316, 0.485486], [10.019577, 5.8071, 1.35199], [12.245523, 7.097108, 2.315621], [7.791615, 4.518736, 3.225182], [10.020859, 5.807177, 3.942433], [12.32318, 6.968776, 5.164578], [7.93904, 6.836199, 16.066221], [7.941119, 4.262803, 15.34456], [10.165636, 5.553752, 14.435229], [7.939343, 6.83634, 13.47698], [7.938128, 4.266408, 12.613772], [10.166784, 5.551664, 11.679407], [7.938262, 6.838736, 10.775637], [7.938754, 4.264699, 9.841272], [10.165703, 5.55406, 8.978065], [7.93941, 6.836649, 8.019815], [7.935763, 4.268304, 7.110484], [10.166006, 5.554202, 6.388823]]}, "relaxed_by_dft_angstrom": {"symbols": ["Mo", "Mo", "Mo", "Mo", "Mo", "Mo", "Mo", "Mo", "Mo", "Mo", "Mo", "Mo", "Mo", "Mo", "Mo", "Mo", "Mo", "Mo", "Mo", "Mo", "Mo", "Mo", "Mo", "Mo", "Mo", "Mo", "Mo", "Mo", "Mo", "Mo", "Mo", "Mo", "Mo", "Mo", "Mo", "Mo", "Mo", "Mo", "Mo", "Mo", "Mo", "Mo", "Mo", "Mo", "Mo", "Mo", "Mo", "Mo", "Mo", "Mo", "Mo", "Mo", "Mo", "Mo", "Mo", "Mo", "Mo", "Mo", "Mo", "Mo", "Mo", "Mo", "Mo", "Mo", "Mo", "Mo", "Mo", "Mo", "Mo", "Mo", "Mo", "Mo", "Mo", "Mo", "Mo", "Mo", "Mo", "Mo", "Mo", "Mo", "Mo", "Mo", "Mo", "Mo", "Mo", "Mo", "Mo", "Mo", "Mo", "Mo", "Mo", "Mo", "Mo", "Mo", "Mo", "Mo"], "cell": [[8.912657, 0.0, 0.0], [4.456328, 7.718587, 0.0], [-1.931076, 0.771859, 22.430559]], "positions": [[-0.900266, 1.562659, 17.299248], [1.403379, 2.722577, 18.505559], [3.626514, 4.017454, 19.21225], [-0.82319, 1.432791, 20.157596], [1.39836, 2.728034, 21.085466], [3.630454, 4.008203, 21.99138], [1.105607, 0.66361, 0.463664], [3.337702, 1.943779, 1.369579], [5.559251, 3.239023, 2.297448], [1.109548, 0.654359, 3.242795], [3.332682, 1.949237, 3.949485], [5.636327, 3.109155, 5.155797], [1.253321, 2.978602, 16.075356], [5.714002, 8.118224, 15.353528], [3.479322, 1.69687, 14.428457], [1.25583, 2.973703, 13.498294], [5.709014, 8.126909, 12.601157], [3.481327, 1.693572, 11.690782], [1.254734, 2.978241, 10.764262], [1.255211, 0.404198, 9.853887], [3.480231, 1.69811, 8.95675], [1.256739, 2.974943, 8.026587], [1.250223, 0.412883, 7.101516], [3.48274, 1.693211, 6.379689], [1.327898, 5.421952, 17.299248], [3.631543, 6.58187, 18.505559], [5.854678, 7.876748, 19.21225], [1.404974, 5.292084, 20.157596], [3.626524, 6.587328, 21.085466], [5.858618, 7.867497, 21.99138], [3.333771, 4.522904, 0.463664], [5.565866, 5.803073, 1.369579], [7.787415, 7.098316, 2.297448], [3.337712, 4.513653, 3.242795], [5.560846, 5.80853, 3.949485], [7.864491, 6.968448, 5.155797], [3.481485, 6.837896, 16.075356], [3.485838, 4.258931, 15.353528], [5.707486, 5.556164, 14.428457], [3.483994, 6.832996, 13.498294], [3.48085, 4.267615, 12.601157], [5.709491, 5.552866, 11.690782], [3.482898, 6.837535, 10.764262], [3.483375, 4.263492, 9.853887], [5.708395, 5.557404, 8.95675], [3.484903, 6.834237, 8.026587], [3.478387, 4.272176, 7.101516], [5.710904, 5.552505, 6.379689], [3.556062, 1.562659, 17.299248], [5.859707, 2.722577, 18.505559], [8.082842, 4.017454, 19.21225], [3.633139, 1.432791, 20.157596], [5.854688, 2.728034, 21.085466], [8.086783, 4.008203, 21.99138], [5.561936, 0.66361, 0.463664], [7.79403, 1.943779, 1.369579], [10.01558, 3.239023, 2.297448], [5.565876, 0.654359, 3.242795], [7.789011, 1.949237, 3.949485], [10.092656, 3.109155, 5.155797], [5.70965, 2.978602, 16.075356], [10.17033, 8.118224, 15.353528], [7.935651, 1.69687, 14.428457], [5.712159, 2.973703, 13.498294], [10.165342, 8.126909, 12.601157], [7.937656, 1.693572, 11.690782], [5.711063, 2.978241, 10.764262], [5.71154, 0.404198, 9.853887], [7.936559, 1.69811, 8.95675], [5.713068, 2.974943, 8.026587], [5.706552, 0.412883, 7.101516], [7.939069, 1.693211, 6.379689], [5.784226, 5.421952, 17.299248], [8.087871, 6.58187, 18.505559], [10.311006, 7.876748, 19.21225], [5.861303, 5.292084, 20.157596], [8.082852, 6.587328, 21.085466], [10.314947, 7.867497, 21.99138], [7.7901, 4.522904, 0.463664], [10.022194, 5.803073, 1.369579], [12.243744, 7.098316, 2.297448], [7.79404, 4.513653, 3.242795], [10.017175, 5.80853, 3.949485], [12.32082, 6.968448, 5.155797], [7.937814, 6.837896, 16.075356], [7.942166, 4.258931, 15.353528], [10.163815, 5.556164, 14.428457], [7.940323, 6.832996, 13.498294], [7.937178, 4.267615, 12.601157], [10.16582, 5.552866, 11.690782], [7.939227, 6.837535, 10.764262], [7.939704, 4.263492, 9.853887], [10.164723, 5.557404, 8.95675], [7.941232, 6.834237, 8.026587], [7.934716, 4.272176, 7.101516], [10.167233, 5.552505, 6.379689]]}}, {"cell": "Σ3(111) tilt boundary with one Pt", "site": "in place of one Mo, 0.0 Å from site 3, 14 neighbours at 2.80–3.27 Å and the next at 4.44", "energy_from_the_grain_eV": -1.421, "k_mesh": [5, 5, 2], "energy_eV": -484441.77681026823, "stress_GPa": [[2.4059, -0.001, 0.2188], [-0.001, 2.3903, -0.3496], [0.2188, -0.3496, 1.145]], "total_site_moment_bohr_magnetons": 0.0, "start_made_by": "relaxation in the learned potential PET-OMat", "start_angstrom": {"symbols": ["Mo", "Mo", "Mo", "Mo", "Mo", "Mo", "Mo", "Mo", "Mo", "Mo", "Mo", "Mo", "Mo", "Mo", "Mo", "Mo", "Mo", "Mo", "Mo", "Mo", "Mo", "Mo", "Mo", "Mo", "Mo", "Mo", "Mo", "Mo", "Mo", "Mo", "Mo", "Mo", "Mo", "Mo", "Mo", "Mo", "Mo", "Mo", "Mo", "Mo", "Mo", "Mo", "Mo", "Mo", "Mo", "Mo", "Mo", "Mo", "Pt", "Mo", "Mo", "Mo", "Mo", "Mo", "Mo", "Mo", "Mo", "Mo", "Mo", "Mo", "Mo", "Mo", "Mo", "Mo", "Mo", "Mo", "Mo", "Mo", "Mo", "Mo", "Mo", "Mo", "Mo", "Mo", "Mo", "Mo", "Mo", "Mo", "Mo", "Mo", "Mo", "Mo", "Mo", "Mo", "Mo", "Mo", "Mo", "Mo", "Mo", "Mo", "Mo", "Mo", "Mo", "Mo", "Mo", "Mo"], "cell": [[8.912657, 0.0, 0.0], [4.456328, 7.718587, 0.0], [-1.931076, 0.771859, 22.430559]], "positions": [[-0.897784, 1.572829, 17.308766], [1.371538, 2.748015, 18.546113], [3.629309, 4.019033, 19.173393], [-0.819563, 1.437035, 20.163031], [1.397137, 2.746081, 21.088292], [3.635358, 4.016791, 21.985104], [1.109738, 0.674107, 0.463206], [3.340846, 1.95845, 1.37135], [5.563757, 3.253176, 2.300327], [1.11381, 0.667033, 3.244714], [3.33691, 1.963294, 3.952794], [5.638161, 3.11405, 5.159755], [1.24825, 2.986045, 16.088318], [5.719989, 8.118304, 15.394271], [3.478827, 1.6882, 14.435653], [1.255884, 2.966963, 13.509419], [5.712172, 8.125238, 12.615595], [3.480618, 1.686181, 11.690079], [1.252777, 2.972582, 10.774691], [1.253242, 0.399444, 9.861519], [3.477874, 1.694077, 8.962494], [1.254188, 2.970984, 8.033079], [1.247889, 0.410146, 7.107545], [3.480003, 1.690832, 6.383588], [1.32527, 5.424606, 17.303771], [3.636689, 6.595082, 18.504932], [5.867452, 7.895695, 19.180685], [1.416875, 5.310635, 20.158438], [3.63275, 6.598881, 21.074175], [5.868865, 7.883988, 21.986003], [3.341103, 4.539124, 0.462678], [5.569854, 5.817248, 1.366071], [7.792063, 7.111999, 2.300091], [3.342876, 4.527565, 3.243828], [5.565821, 5.82206, 3.952034], [7.865995, 6.971989, 5.159817], [3.478192, 6.834834, 16.086796], [3.483092, 4.252567, 15.38515], [5.695358, 5.554785, 14.432279], [3.480152, 6.83099, 13.519374], [3.478391, 4.254557, 12.613834], [5.7043, 5.548969, 11.70067], [3.481136, 6.832084, 10.778071], [3.481487, 4.258012, 9.861414], [5.705399, 5.553276, 8.963478], [3.482569, 6.830015, 8.034624], [3.475968, 4.269343, 7.107192], [5.707772, 5.550655, 6.383474], [3.566581, 1.568357, 17.304808], [5.888344, 2.732172, 18.520796], [8.078539, 4.046563, 19.217313], [3.63604, 1.44984, 20.160896], [5.8596, 2.744361, 21.086725], [8.089276, 4.02478, 21.990952], [5.565045, 0.679273, 0.47451], [7.798436, 1.958464, 1.370052], [10.019694, 3.253158, 2.299959], [5.570736, 0.667263, 3.247273], [7.79418, 1.963334, 3.95357], [10.093924, 3.11384, 5.159338], [5.716687, 2.999094, 16.067292], [10.155671, 8.118115, 15.40304], [7.933241, 1.683624, 14.445562], [5.7128, 2.968732, 13.506823], [10.158892, 8.124394, 12.616992], [7.936064, 1.683856, 11.702686], [5.709802, 2.972735, 10.773632], [5.710109, 0.399048, 9.861137], [7.93463, 1.692961, 8.964815], [5.710781, 2.971045, 8.033462], [5.704348, 0.410163, 7.107917], [7.935987, 1.690692, 6.38427], [5.792114, 5.424593, 17.297672], [8.103151, 6.588943, 18.504367], [10.314289, 7.891562, 19.190116], [5.859688, 5.309778, 20.150172], [8.086472, 6.604046, 21.085206], [10.312945, 7.884796, 21.988077], [7.791267, 4.539126, 0.461494], [10.025999, 5.816768, 1.369539], [12.247791, 7.112288, 2.300106], [7.798112, 4.527299, 3.242685], [10.021958, 5.821114, 3.953867], [12.322583, 6.972459, 5.160212], [7.923976, 6.794723, 16.045468], [7.950521, 4.2392, 15.357103], [10.169111, 5.555295, 14.437673], [7.93861, 6.821271, 13.504415], [7.93702, 4.258962, 12.610449], [10.167664, 5.548908, 11.70141], [7.937441, 6.831287, 10.772149], [7.938114, 4.257963, 9.861315], [10.163561, 5.553039, 8.964302], [7.938611, 6.829965, 8.034031], [7.932291, 4.269181, 7.108581], [10.16417, 5.550906, 6.384702]]}, "relaxed_by_dft_angstrom": {"symbols": ["Mo", "Mo", "Mo", "Mo", "Mo", "Mo", "Mo", "Mo", "Mo", "Mo", "Mo", "Mo", "Mo", "Mo", "Mo", "Mo", "Mo", "Mo", "Mo", "Mo", "Mo", "Mo", "Mo", "Mo", "Mo", "Mo", "Mo", "Mo", "Mo", "Mo", "Mo", "Mo", "Mo", "Mo", "Mo", "Mo", "Mo", "Mo", "Mo", "Mo", "Mo", "Mo", "Mo", "Mo", "Mo", "Mo", "Mo", "Mo", "Pt", "Mo", "Mo", "Mo", "Mo", "Mo", "Mo", "Mo", "Mo", "Mo", "Mo", "Mo", "Mo", "Mo", "Mo", "Mo", "Mo", "Mo", "Mo", "Mo", "Mo", "Mo", "Mo", "Mo", "Mo", "Mo", "Mo", "Mo", "Mo", "Mo", "Mo", "Mo", "Mo", "Mo", "Mo", "Mo", "Mo", "Mo", "Mo", "Mo", "Mo", "Mo", "Mo", "Mo", "Mo", "Mo", "Mo", "Mo"], "cell": [[8.912657, 0.0, 0.0], [4.456328, 7.718587, 0.0], [-1.931076, 0.771859, 22.430559]], "positions": [[-0.900979, 1.582569, 17.293898], [1.374981, 2.770878, 18.548343], [3.617643, 4.032668, 19.20416], [-0.831548, 1.449433, 20.152688], [1.388019, 2.756773, 21.096181], [3.628317, 4.024823, 21.986144], [1.103642, 0.68092, 0.470916], [3.33265, 1.967724, 1.372207], [5.559492, 3.257513, 2.306368], [1.11006, 0.670198, 3.245877], [3.332879, 1.967596, 3.95546], [5.635754, 3.114797, 5.15982], [1.24391, 2.959202, 16.082657], [5.737818, 8.100688, 15.383835], [3.486122, 1.677953, 14.43268], [1.257839, 2.961842, 13.505465], [5.721045, 8.115856, 12.616032], [3.485221, 1.679318, 11.68664], [1.25407, 2.968212, 10.774021], [1.257539, 0.395206, 9.857061], [3.479889, 1.690494, 8.965772], [1.25474, 2.968436, 8.031444], [1.247768, 0.407236, 7.104572], [3.481103, 1.688081, 6.385703], [1.318354, 5.419176, 17.301805], [3.626433, 6.608411, 18.509844], [5.860191, 7.916561, 19.192457], [1.404481, 5.329662, 20.154768], [3.624177, 6.613189, 21.074134], [5.864336, 7.895932, 21.985846], [3.336999, 4.551176, 0.46987], [5.564999, 5.825019, 1.362751], [7.789374, 7.11986, 2.305856], [3.33982, 4.532319, 3.245906], [5.564626, 5.824795, 3.952563], [7.864217, 6.975081, 5.159217], [3.489307, 6.819699, 16.088966], [3.497444, 4.227951, 15.395005], [5.705555, 5.539207, 14.442195], [3.49156, 6.816359, 13.522731], [3.485956, 4.241796, 12.615855], [5.70842, 5.541794, 11.693664], [3.484517, 6.82697, 10.782861], [3.484311, 4.251938, 9.857427], [5.706203, 5.550108, 8.964525], [3.483655, 6.827207, 8.035554], [3.476469, 4.268004, 7.104694], [5.708487, 5.547695, 6.38254], [3.571141, 1.570116, 17.300668], [5.86433, 2.770646, 18.527362], [8.077114, 4.047202, 19.220015], [3.627528, 1.45898, 20.160745], [5.85997, 2.755396, 21.093146], [8.083857, 4.033697, 21.99094], [5.5599, 0.688249, 0.479879], [7.796949, 1.96772, 1.370714], [10.016691, 3.260032, 2.301616], [5.567114, 0.672267, 3.240051], [7.792678, 1.968237, 3.95484], [10.092163, 3.116166, 5.160345], [5.741428, 2.958192, 16.057872], [10.168107, 8.102772, 15.373045], [7.945275, 1.670858, 14.439376], [5.724892, 2.964137, 13.49962], [10.164239, 8.115015, 12.615041], [7.942935, 1.674416, 11.694833], [5.715508, 2.968527, 10.772081], [5.711122, 0.3952, 9.857339], [7.936814, 1.688524, 8.964198], [5.712571, 2.969088, 8.031869], [5.704362, 0.407559, 7.105625], [7.936567, 1.686694, 6.383877], [5.796311, 5.417389, 17.312853], [8.072657, 6.591215, 18.508889], [10.294241, 7.911767, 19.180306], [5.851638, 5.323782, 20.154883], [8.080559, 6.605213, 21.088911], [10.303171, 7.897252, 21.985834], [7.783841, 4.550229, 0.470281], [10.021549, 5.8206, 1.369777], [12.244076, 7.119431, 2.306154], [7.794877, 4.532251, 3.24483], [10.019589, 5.826573, 3.955425], [12.321263, 6.974254, 5.160232], [7.955036, 6.791238, 16.041358], [7.954743, 4.23734, 15.35745], [10.182214, 5.534929, 14.439691], [7.946377, 6.807083, 13.498213], [7.942854, 4.251159, 12.609378], [10.175509, 5.540507, 11.695036], [7.940892, 6.823561, 10.770824], [7.941134, 4.253063, 9.8577], [10.166623, 5.549664, 8.964768], [7.939306, 6.825934, 8.032987], [7.93245, 4.266838, 7.106195], [10.165198, 5.547899, 6.384855]]}}, {"cell": "Σ3(111) tilt boundary with one Pt", "site": "in place of one Mo, 0.2 Å from site 1, with like sites only 2.45 Å apart, 11 neighbours at 2.51–3.00 Å and the next at 4.08", "energy_from_the_grain_eV": -1.394, "k_mesh": [5, 5, 2], "energy_eV": -484441.74983894976, "stress_GPa": [[2.3484, 0.0109, 0.0679], [0.0109, 2.3869, -0.1521], [0.0679, -0.1521, 1.0028]], "total_site_moment_bohr_magnetons": 0.0, "start_made_by": "relaxation in the learned potential PET-OMat", "start_angstrom": {"symbols": ["Mo", "Mo", "Mo", "Mo", "Mo", "Mo", "Mo", "Mo", "Mo", "Mo", "Mo", "Mo", "Mo", "Mo", "Mo", "Mo", "Mo", "Mo", "Mo", "Mo", "Mo", "Mo", "Mo", "Mo", "Mo", "Mo", "Mo", "Mo", "Mo", "Mo", "Mo", "Mo", "Mo", "Mo", "Mo", "Mo", "Mo", "Mo", "Mo", "Mo", "Mo", "Mo", "Mo", "Mo", "Mo", "Mo", "Mo", "Mo", "Mo", "Mo", "Mo", "Mo", "Mo", "Mo", "Mo", "Mo", "Mo", "Mo", "Mo", "Mo", "Mo", "Mo", "Mo", "Mo", "Mo", "Mo", "Mo", "Mo", "Mo", "Mo", "Mo", "Mo", "Mo", "Mo", "Mo", "Mo", "Mo", "Mo", "Mo", "Mo", "Mo", "Mo", "Pt", "Mo", "Mo", "Mo", "Mo", "Mo", "Mo", "Mo", "Mo", "Mo", "Mo", "Mo", "Mo", "Mo"], "cell": [[8.912657, 0.0, 0.0], [4.456328, 7.718587, 0.0], [-1.931076, 0.771859, 22.430559]], "positions": [[-0.898304, 1.564415, 17.302967], [1.419543, 2.714716, 18.51159], [3.641872, 4.008563, 19.217354], [-0.807131, 1.422119, 20.161769], [1.411207, 2.715388, 21.097799], [3.647515, 3.995891, 21.997917], [1.123387, 0.64943, 0.493169], [3.357927, 1.930927, 1.387332], [5.578686, 3.225673, 2.277212], [1.125999, 0.642706, 3.251229], [3.353296, 1.942135, 3.957963], [5.636514, 3.110309, 5.188734], [1.242716, 2.992021, 16.082893], [5.703347, 8.133147, 15.357029], [3.468746, 1.713267, 14.43284], [1.244992, 2.990557, 13.501959], [5.697166, 8.143595, 12.606456], [3.469421, 1.711394, 11.696087], [1.242567, 2.997678, 10.766547], [1.241275, 0.424758, 9.858837], [3.468942, 1.721546, 8.96322], [1.243609, 3.008358, 8.021578], [1.234926, 0.435615, 7.13196], [3.467211, 1.700026, 6.390383], [1.331675, 5.422798, 17.300268], [3.646287, 6.572243, 18.51129], [5.866958, 7.86976, 19.21396], [1.421564, 5.281166, 20.161069], [3.642227, 6.58003, 21.097183], [5.868695, 7.85966, 21.995493], [3.348418, 4.512235, 0.47023], [5.584334, 5.789485, 1.385939], [7.836961, 7.066314, 2.333032], [3.40268, 4.479352, 3.284491], [5.575992, 5.79565, 3.958846], [7.846764, 6.975648, 5.198062], [3.471705, 6.85222, 16.082957], [3.476706, 4.27271, 15.360013], [5.696101, 5.570386, 14.432873], [3.472278, 6.847773, 13.502355], [3.4685, 4.284519, 12.6046], [5.697027, 5.569444, 11.6954], [3.47013, 6.854351, 10.767084], [3.468113, 4.282599, 9.856592], [5.694183, 5.571227, 8.961194], [3.462672, 6.846227, 8.029845], [3.438021, 4.305845, 7.087854], [5.701085, 5.577457, 6.391259], [3.558186, 1.56576, 17.301698], [5.87293, 2.714768, 18.512137], [8.097939, 4.005583, 19.213501], [3.649024, 1.423939, 20.162441], [5.873472, 2.715089, 21.098546], [8.103425, 3.985659, 21.995043], [5.57855, 0.645902, 0.472762], [7.807286, 1.933193, 1.389525], [10.03233, 3.255561, 2.323227], [5.577791, 0.671238, 3.3024], [7.797315, 1.94305, 3.958475], [10.094403, 3.088961, 5.1711], [5.699935, 2.992273, 16.083459], [10.161976, 8.132914, 15.358949], [7.924451, 1.712285, 14.43365], [5.701056, 2.989646, 13.503024], [10.154021, 8.142442, 12.605749], [7.925354, 1.710854, 11.697014], [5.69803, 2.996832, 10.771424], [5.699157, 0.421274, 9.862469], [7.921255, 1.720336, 8.964807], [5.699031, 2.995895, 8.032197], [5.695036, 0.41741, 7.121857], [7.927206, 1.703131, 6.389921], [5.785094, 5.422898, 17.301352], [8.102161, 6.573203, 18.497772], [10.328686, 7.869544, 19.213992], [5.876216, 5.28089, 20.162026], [8.098379, 6.576636, 21.054031], [10.339176, 7.860346, 21.995645], [7.810417, 4.512882, 0.470757], [10.039438, 5.787745, 1.244707], [12.231402, 7.068483, 2.330048], [7.772491, 4.491499, 3.299419], [10.046653, 5.782221, 3.814766], [12.339927, 6.973812, 5.187378], [7.927526, 6.852666, 16.072637], [7.932768, 4.272238, 15.359146], [10.153751, 5.570691, 14.432966], [7.929945, 6.848209, 13.49899], [7.926553, 4.284167, 12.604894], [10.15411, 5.569696, 11.689564], [7.926442, 6.85506, 10.766868], [7.929003, 4.281998, 9.859307], [10.150847, 5.576053, 8.951291], [7.933695, 6.848563, 8.034932], [7.944326, 4.30092, 7.100786], [10.144545, 5.589431, 6.30555]]}, "relaxed_by_dft_angstrom": {"symbols": ["Mo", "Mo", "Mo", "Mo", "Mo", "Mo", "Mo", "Mo", "Mo", "Mo", "Mo", "Mo", "Mo", "Mo", "Mo", "Mo", "Mo", "Mo", "Mo", "Mo", "Mo", "Mo", "Mo", "Mo", "Mo", "Mo", "Mo", "Mo", "Mo", "Mo", "Mo", "Mo", "Mo", "Mo", "Mo", "Mo", "Mo", "Mo", "Mo", "Mo", "Mo", "Mo", "Mo", "Mo", "Mo", "Mo", "Mo", "Mo", "Mo", "Mo", "Mo", "Mo", "Mo", "Mo", "Mo", "Mo", "Mo", "Mo", "Mo", "Mo", "Mo", "Mo", "Mo", "Mo", "Mo", "Mo", "Mo", "Mo", "Mo", "Mo", "Mo", "Mo", "Mo", "Mo", "Mo", "Mo", "Mo", "Mo", "Mo", "Mo", "Mo", "Mo", "Pt", "Mo", "Mo", "Mo", "Mo", "Mo", "Mo", "Mo", "Mo", "Mo", "Mo", "Mo", "Mo", "Mo"], "cell": [[8.912657, 0.0, 0.0], [4.456328, 7.718587, 0.0], [-1.931076, 0.771859, 22.430559]], "positions": [[-0.899449, 1.567302, 17.288788], [1.42319, 2.71001, 18.513662], [3.644584, 4.003967, 19.213998], [-0.804191, 1.417566, 20.154435], [1.415012, 2.715274, 21.096471], [3.649786, 3.992265, 21.999316], [1.12639, 0.644757, 0.504735], [3.353182, 1.922494, 1.387401], [5.580218, 3.222483, 2.2865], [1.125023, 0.641561, 3.286904], [3.350951, 1.942805, 3.947008], [5.636724, 3.111454, 5.212486], [1.239342, 2.99331, 16.086762], [5.703541, 8.134674, 15.35216], [3.466306, 1.718, 14.433028], [1.243706, 2.993076, 13.500325], [5.694562, 8.146993, 12.60976], [3.467618, 1.713397, 11.692656], [1.239259, 2.998332, 10.769153], [1.238013, 0.428573, 9.858051], [3.464656, 1.722654, 8.961484], [1.243179, 3.008019, 8.012453], [1.231875, 0.439125, 7.127345], [3.470492, 1.692497, 6.372621], [1.330295, 5.423421, 17.295318], [3.648777, 6.566298, 18.512517], [5.868115, 7.866709, 19.216434], [1.424905, 5.276694, 20.157437], [3.643212, 6.574538, 21.094603], [5.866345, 7.858004, 21.990572], [3.345846, 4.513653, 0.472433], [5.586911, 5.79541, 1.385104], [7.847464, 7.061079, 2.348334], [3.409168, 4.47348, 3.281063], [5.576563, 5.790784, 3.945539], [7.872002, 6.963684, 5.219889], [3.470171, 6.858541, 16.085823], [3.474872, 4.275131, 15.360102], [5.692402, 5.57334, 14.43241], [3.471167, 6.849849, 13.500878], [3.466259, 4.287691, 12.605454], [5.695056, 5.572555, 11.691072], [3.469651, 6.859858, 10.769969], [3.463682, 4.28496, 9.855521], [5.691807, 5.575858, 8.958882], [3.464748, 6.847835, 8.024714], [3.437259, 4.307432, 7.088977], [5.705797, 5.58106, 6.3728], [3.558894, 1.562722, 17.298803], [5.874956, 2.709797, 18.514471], [8.099785, 3.999379, 19.216908], [3.651697, 1.418111, 20.157738], [5.872415, 2.714669, 21.097007], [8.106352, 3.97704, 21.993321], [5.579151, 0.63758, 0.470815], [7.81261, 1.927273, 1.389863], [10.033519, 3.258107, 2.325978], [5.578987, 0.683368, 3.322641], [7.806568, 1.94049, 3.94532], [10.096369, 3.111047, 5.181687], [5.698412, 2.995474, 16.085785], [10.158803, 8.135231, 15.352496], [7.922351, 1.715908, 14.43317], [5.698518, 2.993116, 13.501336], [10.150999, 8.14696, 12.608116], [7.922356, 1.713672, 11.693981], [5.695664, 3.000223, 10.768036], [5.697526, 0.422295, 9.859814], [7.921821, 1.720944, 8.964064], [5.695893, 2.998705, 8.029638], [5.694487, 0.41215, 7.135016], [7.924734, 1.701066, 6.37383], [5.787939, 5.42383, 17.298091], [8.105797, 6.566731, 18.497117], [10.332605, 7.867247, 19.215551], [5.878806, 5.276997, 20.158019], [8.100047, 6.574118, 21.060599], [10.347252, 7.858538, 21.992546], [7.815829, 4.515564, 0.470454], [10.03698, 5.792525, 1.239781], [12.227278, 7.065875, 2.337375], [7.765525, 4.48311, 3.306017], [10.052432, 5.777259, 3.797814], [12.321853, 6.964807, 5.201177], [7.925384, 6.855831, 16.072723], [7.931084, 4.275385, 15.354286], [10.152913, 5.573151, 14.43388], [7.927672, 6.85034, 13.497094], [7.92294, 4.287612, 12.607008], [10.151572, 5.573472, 11.686534], [7.921351, 6.859785, 10.770207], [7.929102, 4.283882, 9.857189], [10.150578, 5.576358, 8.960741], [7.928413, 6.851744, 8.034186], [7.94469, 4.303543, 7.109414], [10.139859, 5.595699, 6.29993]]}}, {"cell": "clean Σ5(310) tilt boundary", "k_mesh": [4, 3, 2], "energy_eV": -536478.7036538422, "stress_GPa": [[3.341, 0.0, -0.0], [0.0, 1.9473, -0.0], [-0.0, -0.0, 0.4191]], "total_site_moment_bohr_magnetons": 0.0, "start_made_by": "relaxation in the learned potential PET-OMat", "start_angstrom": {"symbols": ["Mo", "Mo", "Mo", "Mo", "Mo", "Mo", "Mo", "Mo", "Mo", "Mo", "Mo", "Mo", "Mo", "Mo", "Mo", "Mo", "Mo", "Mo", "Mo", "Mo", "Mo", "Mo", "Mo", "Mo", "Mo", "Mo", "Mo", "Mo", "Mo", "Mo", "Mo", "Mo", "Mo", "Mo", "Mo", "Mo", "Mo", "Mo", "Mo", "Mo", "Mo", "Mo", "Mo", "Mo", "Mo", "Mo", "Mo", "Mo", "Mo", "Mo", "Mo", "Mo", "Mo", "Mo", "Mo", "Mo", "Mo", "Mo", "Mo", "Mo", "Mo", "Mo", "Mo", "Mo", "Mo", "Mo", "Mo", "Mo", "Mo", "Mo", "Mo", "Mo", "Mo", "Mo", "Mo", "Mo", "Mo", "Mo", "Mo", "Mo", "Mo", "Mo", "Mo", "Mo", "Mo", "Mo", "Mo", "Mo", "Mo", "Mo", "Mo", "Mo", "Mo", "Mo", "Mo", "Mo", "Mo", "Mo", "Mo", "Mo", "Mo", "Mo", "Mo", "Mo", "Mo", "Mo", "Mo", "Mo"], "cell": [[9.4533, 0.0, 0.0], [0.0, 9.964653, 0.0], [0.0, 0.0, 18.447028]], "positions": [[1.595761, 3.231498, 14.533209], [3.253524, 1.236072, 15.439747], [3.229547, 4.246029, 16.446156], [1.664673, 2.236497, 17.459469], [0.089123, 0.262707, 18.42249], [3.229547, 3.235501, 0.988775], [1.677974, 1.263132, 1.995184], [1.595761, 4.250032, 2.901722], [3.5426, 2.213315, 4.105708], [1.96705, 0.285889, 13.329222], [2.338338, 3.231498, 12.125236], [0.680576, 1.236072, 11.218698], [3.855652, 4.246029, 10.212289], [2.269427, 2.236497, 9.198976], [0.693877, 0.262707, 8.235955], [3.855652, 3.235501, 7.222642], [2.256126, 1.263132, 6.216233], [2.338338, 4.250032, 5.309695], [3.171311, 8.213825, 14.533209], [4.829074, 6.218399, 15.439747], [4.805097, 9.228356, 16.446156], [3.240223, 7.218823, 17.459469], [1.664673, 5.245033, 18.42249], [4.805097, 8.217828, 0.988775], [3.253524, 6.245458, 1.995184], [3.171311, 9.232358, 2.901722], [5.11815, 7.195641, 4.105708], [3.5426, 5.268216, 13.329222], [3.913888, 8.213825, 12.125236], [2.256126, 6.218399, 11.218698], [5.431202, 9.228356, 10.212289], [3.844977, 7.218823, 9.198976], [2.269427, 5.245033, 8.235955], [5.431202, 8.217828, 7.222642], [3.831676, 6.245458, 6.216233], [3.913888, 9.232358, 5.309695], [4.746861, 3.231498, 14.533209], [6.404624, 1.236072, 15.439747], [6.380647, 4.246029, 16.446156], [4.815773, 2.236497, 17.459469], [3.240223, 0.262707, 18.42249], [6.380647, 3.235501, 0.988775], [4.829074, 1.263132, 1.995184], [4.746861, 4.250032, 2.901722], [6.6937, 2.213315, 4.105708], [5.11815, 0.285889, 13.329222], [5.489438, 3.231498, 12.125236], [3.831676, 1.236072, 11.218698], [7.006752, 4.246029, 10.212289], [5.420527, 2.236497, 9.198976], [3.844977, 0.262707, 8.235955], [7.006752, 3.235501, 7.222642], [5.407226, 1.263132, 6.216233], [5.489438, 4.250032, 5.309695], [6.322411, 8.213825, 14.533209], [7.980174, 6.218399, 15.439747], [7.956197, 9.228356, 16.446156], [6.391323, 7.218823, 17.459469], [4.815773, 5.245033, 18.42249], [7.956197, 8.217828, 0.988775], [6.404624, 6.245458, 1.995184], [6.322411, 9.232358, 2.901722], [8.26925, 7.195641, 4.105708], [6.6937, 5.268216, 13.329222], [7.064988, 8.213825, 12.125236], [5.407226, 6.218399, 11.218698], [8.582302, 9.228356, 10.212289], [6.996077, 7.218823, 9.198976], [5.420527, 5.245033, 8.235955], [8.582302, 8.217828, 7.222642], [6.982776, 6.245458, 6.216233], [7.064988, 9.232358, 5.309695], [7.897961, 3.231498, 14.533209], [0.102424, 1.236072, 15.439747], [0.078447, 4.246029, 16.446156], [7.966873, 2.236497, 17.459469], [6.391323, 0.262707, 18.42249], [0.078447, 3.235501, 0.988775], [7.980174, 1.263132, 1.995184], [7.897961, 4.250032, 2.901722], [0.3915, 2.213315, 4.105708], [8.26925, 0.285889, 13.329222], [8.640538, 3.231498, 12.125236], [6.982776, 1.236072, 11.218698], [0.704552, 4.246029, 10.212289], [8.571627, 2.236497, 9.198976], [6.996077, 0.262707, 8.235955], [0.704552, 3.235501, 7.222642], [8.558326, 1.263132, 6.216233], [8.640538, 4.250032, 5.309695], [0.020211, 8.213825, 14.533209], [1.677974, 6.218399, 15.439747], [1.653997, 9.228356, 16.446156], [0.089123, 7.218823, 17.459469], [7.966873, 5.245033, 18.42249], [1.653997, 8.217828, 0.988775], [0.102424, 6.245458, 1.995184], [0.020211, 9.232358, 2.901722], [1.96705, 7.195641, 4.105708], [0.3915, 5.268216, 13.329222], [0.762788, 8.213825, 12.125236], [8.558326, 6.218399, 11.218698], [2.280102, 9.228356, 10.212289], [0.693877, 7.218823, 9.198976], [8.571627, 5.245033, 8.235955], [2.280102, 8.217828, 7.222642], [0.680576, 6.245458, 6.216233], [0.762788, 9.232358, 5.309695]]}, "relaxed_by_dft_angstrom": {"symbols": ["Mo", "Mo", "Mo", "Mo", "Mo", "Mo", "Mo", "Mo", "Mo", "Mo", "Mo", "Mo", "Mo", "Mo", "Mo", "Mo", "Mo", "Mo", "Mo", "Mo", "Mo", "Mo", "Mo", "Mo", "Mo", "Mo", "Mo", "Mo", "Mo", "Mo", "Mo", "Mo", "Mo", "Mo", "Mo", "Mo", "Mo", "Mo", "Mo", "Mo", "Mo", "Mo", "Mo", "Mo", "Mo", "Mo", "Mo", "Mo", "Mo", "Mo", "Mo", "Mo", "Mo", "Mo", "Mo", "Mo", "Mo", "Mo", "Mo", "Mo", "Mo", "Mo", "Mo", "Mo", "Mo", "Mo", "Mo", "Mo", "Mo", "Mo", "Mo", "Mo", "Mo", "Mo", "Mo", "Mo", "Mo", "Mo", "Mo", "Mo", "Mo", "Mo", "Mo", "Mo", "Mo", "Mo", "Mo", "Mo", "Mo", "Mo", "Mo", "Mo", "Mo", "Mo", "Mo", "Mo", "Mo", "Mo", "Mo", "Mo", "Mo", "Mo", "Mo", "Mo", "Mo", "Mo", "Mo", "Mo"], "cell": [[9.4533, 0.0, 0.0], [0.0, 9.964653, 0.0], [0.0, 0.0, 18.447028]], "positions": [[1.545399, 3.231397, 14.525687], [3.215386, 1.236383, 15.444027], [3.210681, 4.246553, 16.451432], [1.638104, 2.239576, 17.453276], [0.062554, 0.259628, 18.428683], [3.210681, 3.234977, 0.983498], [1.639836, 1.262821, 1.990903], [1.545399, 4.250133, 2.909244], [3.5426, 2.216938, 4.105708], [1.96705, 0.282266, 13.329222], [2.388701, 3.231397, 12.132758], [0.718713, 1.236383, 11.214417], [3.874518, 4.246553, 10.207012], [2.295996, 2.239576, 9.205169], [0.720446, 0.259628, 8.229762], [3.874518, 3.234977, 7.227918], [2.294263, 1.262821, 6.220513], [2.388701, 4.250133, 5.302173], [3.120949, 8.213724, 14.525687], [4.790936, 6.218709, 15.444027], [4.786231, 9.22888, 16.451432], [3.213654, 7.221902, 17.453276], [1.638104, 5.241955, 18.428683], [4.786231, 8.217304, 0.983498], [3.215386, 6.245147, 1.990903], [3.120949, 9.23246, 2.909244], [5.11815, 7.199264, 4.105708], [3.5426, 5.264593, 13.329222], [3.964251, 8.213724, 12.132758], [2.294263, 6.218709, 11.214417], [5.450068, 9.22888, 10.207012], [3.871546, 7.221902, 9.205169], [2.295996, 5.241955, 8.229762], [5.450068, 8.217304, 7.227918], [3.869813, 6.245147, 6.220513], [3.964251, 9.23246, 5.302173], [4.696499, 3.231397, 14.525687], [6.366486, 1.236383, 15.444027], [6.361781, 4.246553, 16.451432], [4.789204, 2.239576, 17.453276], [3.213654, 0.259628, 18.428683], [6.361781, 3.234977, 0.983498], [4.790936, 1.262821, 1.990903], [4.696499, 4.250133, 2.909244], [6.6937, 2.216938, 4.105708], [5.11815, 0.282266, 13.329222], [5.539801, 3.231397, 12.132758], [3.869813, 1.236383, 11.214417], [7.025618, 4.246553, 10.207012], [5.447096, 2.239576, 9.205169], [3.871546, 0.259628, 8.229762], [7.025618, 3.234977, 7.227918], [5.445363, 1.262821, 6.220513], [5.539801, 4.250133, 5.302173], [6.272049, 8.213724, 14.525687], [7.942036, 6.218709, 15.444027], [7.937331, 9.22888, 16.451432], [6.364754, 7.221902, 17.453276], [4.789204, 5.241955, 18.428683], [7.937331, 8.217304, 0.983498], [6.366486, 6.245147, 1.990903], [6.272049, 9.23246, 2.909244], [8.26925, 7.199264, 4.105708], [6.6937, 5.264593, 13.329222], [7.115351, 8.213724, 12.132758], [5.445363, 6.218709, 11.214417], [8.601168, 9.22888, 10.207012], [7.022646, 7.221902, 9.205169], [5.447096, 5.241955, 8.229762], [8.601168, 8.217304, 7.227918], [7.020913, 6.245147, 6.220513], [7.115351, 9.23246, 5.302173], [7.847599, 3.231397, 14.525687], [0.064286, 1.236383, 15.444027], [0.059581, 4.246553, 16.451432], [7.940304, 2.239576, 17.453276], [6.364754, 0.259628, 18.428683], [0.059581, 3.234977, 0.983498], [7.942036, 1.262821, 1.990903], [7.847599, 4.250133, 2.909244], [0.3915, 2.216938, 4.105708], [8.26925, 0.282266, 13.329222], [8.690901, 3.231397, 12.132758], [7.020913, 1.236383, 11.214417], [0.723418, 4.246553, 10.207012], [8.598196, 2.239576, 9.205169], [7.022646, 0.259628, 8.229762], [0.723418, 3.234977, 7.227918], [8.596463, 1.262821, 6.220513], [8.690901, 4.250133, 5.302173], [-0.030151, 8.213724, 14.525687], [1.639836, 6.218709, 15.444027], [1.635131, 9.22888, 16.451432], [0.062554, 7.221902, 17.453276], [7.940304, 5.241955, 18.428683], [1.635131, 8.217304, 0.983498], [0.064286, 6.245147, 1.990903], [-0.030151, 9.23246, 2.909244], [1.96705, 7.199264, 4.105708], [0.3915, 5.264593, 13.329222], [0.813151, 8.213724, 12.132758], [8.596463, 6.218709, 11.214417], [2.298968, 9.22888, 10.207012], [0.720446, 7.221902, 9.205169], [8.598196, 5.241955, 8.229762], [2.298968, 8.217304, 7.227918], [0.718713, 6.245147, 6.220513], [0.813151, 9.23246, 5.302173]]}}, {"cell": "Σ5(310) tilt boundary with one Pt", "site": "in place of one Mo, 0.2 Å from site 2, with like sites only 2.54 Å apart, 13 neighbours at 2.57–3.48 Å and the next at 4.07", "energy_from_the_grain_eV": -0.948, "k_mesh": [4, 3, 2], "energy_eV": -544048.5116153072, "stress_GPa": [[3.5681, -0.0707, 0.2314], [-0.0707, 2.2769, 0.1654], [0.2314, 0.1654, 0.292]], "total_site_moment_bohr_magnetons": 0.0, "start_made_by": "relaxation in the learned potential PET-OMat", "start_angstrom": {"symbols": ["Mo", "Mo", "Mo", "Mo", "Mo", "Mo", "Mo", "Mo", "Mo", "Mo", "Mo", "Mo", "Mo", "Mo", "Mo", "Mo", "Mo", "Mo", "Mo", "Mo", "Mo", "Mo", "Mo", "Mo", "Mo", "Mo", "Mo", "Mo", "Mo", "Mo", "Mo", "Mo", "Mo", "Mo", "Mo", "Mo", "Mo", "Mo", "Mo", "Mo", "Mo", "Mo", "Mo", "Mo", "Mo", "Mo", "Mo", "Mo", "Mo", "Mo", "Mo", "Mo", "Mo", "Mo", "Mo", "Mo", "Mo", "Mo", "Mo", "Mo", "Mo", "Pt", "Mo", "Mo", "Mo", "Mo", "Mo", "Mo", "Mo", "Mo", "Mo", "Mo", "Mo", "Mo", "Mo", "Mo", "Mo", "Mo", "Mo", "Mo", "Mo", "Mo", "Mo", "Mo", "Mo", "Mo", "Mo", "Mo", "Mo", "Mo", "Mo", "Mo", "Mo", "Mo", "Mo", "Mo", "Mo", "Mo", "Mo", "Mo", "Mo", "Mo", "Mo", "Mo", "Mo", "Mo", "Mo", "Mo"], "cell": [[9.4533, 0.0, 0.0], [0.0, 9.964653, 0.0], [0.0, 0.0, 18.447028]], "positions": [[1.553582, 3.234207, 14.533191], [3.22573, 1.242312, 15.452912], [3.221702, 4.252142, 16.456974], [1.655279, 2.247107, 17.464788], [0.082998, 0.273656, 18.43277], [3.216556, 3.253648, 0.988866], [1.668107, 1.265346, 2.008293], [1.551578, 4.265106, 2.916191], [3.550596, 2.213129, 4.10093], [1.968632, 0.286782, 13.337003], [2.382523, 3.232888, 12.138641], [0.711423, 1.236387, 11.219787], [3.866361, 4.245483, 10.214109], [2.283818, 2.236707, 9.211999], [0.705052, 0.254392, 8.233726], [3.860716, 3.231829, 7.23598], [2.274279, 1.259073, 6.225482], [2.377051, 4.24349, 5.311154], [3.129918, 8.222517, 14.531404], [4.799075, 6.224828, 15.450756], [4.799263, 9.237582, 16.461747], [3.215156, 7.222055, 17.442881], [1.649889, 5.254625, 18.432436], [4.777236, 8.206376, 0.959426], [3.228236, 6.257228, 1.995606], [3.170255, 9.232159, 2.90583], [5.098583, 7.144298, 4.153417], [3.544235, 5.265953, 13.336934], [3.960922, 8.215445, 12.141174], [2.287803, 6.219708, 11.219944], [5.441943, 9.228192, 10.216857], [3.859883, 7.219778, 9.21386], [2.282913, 5.238165, 8.238947], [5.437378, 8.219544, 7.238217], [3.857367, 6.240205, 6.228182], [3.920275, 9.226576, 5.329496], [4.705008, 3.23581, 14.535691], [6.373641, 1.240443, 15.463489], [6.370947, 4.252652, 16.460983], [4.804343, 2.243616, 17.471485], [3.234146, 0.270121, 18.442561], [6.369405, 3.252691, 0.99472], [4.82194, 1.276296, 2.018916], [4.70578, 4.274336, 2.916319], [6.695493, 2.191277, 4.086982], [5.120819, 0.288918, 13.337977], [5.534188, 3.234461, 12.140079], [3.861756, 1.237471, 11.224012], [7.018579, 4.245576, 10.213507], [5.435924, 2.237976, 9.21667], [3.856869, 0.258399, 8.244947], [7.014974, 3.22497, 7.237754], [5.425482, 1.257146, 6.243708], [5.529699, 4.232339, 5.309293], [6.27858, 8.223631, 14.533165], [7.946855, 6.225221, 15.449764], [7.949398, 9.242199, 16.452091], [6.376407, 7.231318, 17.457183], [4.802528, 5.249002, 18.438237], [7.996995, 8.213959, 0.934513], [6.383797, 6.297115, 2.009542], [6.387203, 9.228392, 2.853619], [8.272191, 7.17205, 4.13421], [6.694751, 5.267437, 13.334545], [7.112106, 8.214194, 12.139556], [5.439038, 6.219387, 11.221725], [8.593024, 9.225342, 10.211303], [7.012782, 7.219601, 9.210418], [5.437257, 5.240298, 8.236501], [8.576994, 8.215784, 7.223112], [7.003321, 6.234319, 6.222459], [7.047724, 9.244794, 5.328008], [7.85207, 3.236819, 14.529901], [0.07077, 1.243465, 15.448653], [0.06859, 4.253583, 16.453385], [7.954881, 2.251428, 17.457598], [6.384521, 0.259871, 18.45717], [0.083011, 3.265391, 0.983126], [8.000383, 1.328192, 1.972789], [7.844168, 4.267538, 2.919007], [0.390119, 2.216767, 4.10713], [8.270361, 0.286233, 13.335306], [8.685223, 3.231191, 12.137562], [7.013292, 1.23792, 11.224104], [0.71568, 4.244657, 10.210858], [8.587561, 2.234701, 9.208262], [7.010754, 0.255123, 8.243235], [0.710931, 3.228171, 7.23154], [8.564647, 1.235713, 6.214995], [8.672953, 4.236143, 5.309647], [-0.024384, 8.221787, 14.52835], [1.647005, 6.224554, 15.441733], [1.649322, 9.239363, 16.460475], [0.086887, 7.225111, 17.440288], [7.947862, 5.250613, 18.437239], [1.65534, 8.233302, 0.996678], [0.075694, 6.264126, 1.992188], [-0.032119, 9.242509, 2.903972], [1.957576, 7.204509, 4.105453], [0.393211, 5.264727, 13.333991], [0.809504, 8.214187, 12.138472], [8.590375, 6.218653, 11.219803], [2.289429, 9.227283, 10.215134], [0.708059, 7.217801, 9.212199], [8.587248, 5.240363, 8.233807], [2.278044, 8.213959, 7.236209], [0.707229, 6.237861, 6.223043], [0.791319, 9.227743, 5.299873]]}, "relaxed_by_dft_angstrom": {"symbols": ["Mo", "Mo", "Mo", "Mo", "Mo", "Mo", "Mo", "Mo", "Mo", "Mo", "Mo", "Mo", "Mo", "Mo", "Mo", "Mo", "Mo", "Mo", "Mo", "Mo", "Mo", "Mo", "Mo", "Mo", "Mo", "Mo", "Mo", "Mo", "Mo", "Mo", "Mo", "Mo", "Mo", "Mo", "Mo", "Mo", "Mo", "Mo", "Mo", "Mo", "Mo", "Mo", "Mo", "Mo", "Mo", "Mo", "Mo", "Mo", "Mo", "Mo", "Mo", "Mo", "Mo", "Mo", "Mo", "Mo", "Mo", "Mo", "Mo", "Mo", "Mo", "Pt", "Mo", "Mo", "Mo", "Mo", "Mo", "Mo", "Mo", "Mo", "Mo", "Mo", "Mo", "Mo", "Mo", "Mo", "Mo", "Mo", "Mo", "Mo", "Mo", "Mo", "Mo", "Mo", "Mo", "Mo", "Mo", "Mo", "Mo", "Mo", "Mo", "Mo", "Mo", "Mo", "Mo", "Mo", "Mo", "Mo", "Mo", "Mo", "Mo", "Mo", "Mo", "Mo", "Mo", "Mo", "Mo", "Mo"], "cell": [[9.4533, 0.0, 0.0], [0.0, 9.964653, 0.0], [0.0, 0.0, 18.447028]], "positions": [[1.554232, 3.240027, 14.5374], [3.226325, 1.247364, 15.452559], [3.21762, 4.255417, 16.454591], [1.650958, 2.251229, 17.46618], [0.079547, 0.278257, 18.432006], [3.211793, 3.258761, 0.990815], [1.671286, 1.263477, 2.007793], [1.553319, 4.26754, 2.917303], [3.54475, 2.21458, 4.098544], [1.966073, 0.29165, 13.338216], [2.385815, 3.232184, 12.14098], [0.711128, 1.23537, 11.216144], [3.869265, 4.243873, 10.213873], [2.28824, 2.235046, 9.212129], [0.710619, 0.253933, 8.228869], [3.864919, 3.227432, 7.234067], [2.273321, 1.259957, 6.219652], [2.373833, 4.241947, 5.309401], [3.129577, 8.227656, 14.530514], [4.798364, 6.227472, 15.451952], [4.795281, 9.242384, 16.455906], [3.213486, 7.227622, 17.443799], [1.646367, 5.257926, 18.434948], [4.769925, 8.217639, 0.961406], [3.229577, 6.265472, 1.984056], [3.165688, 9.233308, 2.907074], [5.100964, 7.108075, 4.17487], [3.540977, 5.270338, 13.33951], [3.965681, 8.21449, 12.14515], [2.285788, 6.21714, 11.219763], [5.445619, 9.227576, 10.219092], [3.866066, 7.220225, 9.211852], [2.283841, 5.240782, 8.243033], [5.448397, 8.217448, 7.23685], [3.85452, 6.234, 6.230159], [3.93895, 9.225632, 5.310781], [4.703542, 3.239644, 14.532089], [6.37459, 1.244227, 15.469233], [6.367253, 4.259689, 16.45579], [4.798993, 2.244829, 17.471634], [3.229801, 0.271929, 18.442345], [6.359275, 3.263375, 0.997229], [4.837073, 1.268033, 2.024969], [4.705409, 4.285528, 2.919853], [6.683035, 2.159505, 4.074993], [5.119896, 0.292948, 13.335399], [5.53729, 3.235522, 12.140421], [3.861114, 1.234095, 11.220002], [7.022541, 4.244181, 10.213014], [5.44116, 2.236338, 9.219339], [3.859625, 0.256655, 8.239372], [7.018559, 3.224453, 7.238821], [5.419584, 1.25833, 6.247896], [5.529399, 4.214879, 5.309349], [6.274945, 8.226106, 14.528582], [7.946253, 6.22761, 15.450853], [7.94674, 9.246186, 16.445974], [6.372154, 7.238812, 17.455498], [4.798316, 5.25203, 18.437455], [7.987912, 8.217862, 0.932669], [6.383406, 6.309553, 2.002519], [6.414211, 9.206618, 2.861248], [8.272472, 7.158415, 4.14545], [6.694113, 5.269491, 13.328966], [7.116082, 8.215214, 12.143205], [5.436911, 6.217644, 11.219418], [8.597987, 9.221692, 10.212171], [7.017045, 7.218319, 9.212406], [5.439217, 5.238266, 8.237976], [8.586733, 8.218555, 7.220803], [6.996817, 6.225421, 6.228262], [7.052226, 9.231303, 5.348211], [7.847581, 3.239368, 14.525795], [0.07576, 1.249941, 15.448016], [0.06536, 4.255677, 16.450134], [7.950385, 2.256261, 17.454186], [6.380362, 0.269603, 18.46132], [0.075995, 3.266402, 0.987355], [7.995326, 1.32328, 1.960356], [7.839783, 4.262748, 2.921657], [0.382218, 2.220957, 4.104208], [8.269655, 0.292587, 13.335208], [8.689755, 3.230474, 12.140042], [7.013607, 1.237521, 11.224626], [0.719686, 4.244156, 10.21301], [8.591598, 2.231955, 9.209628], [7.016459, 0.258896, 8.249314], [0.716186, 3.226562, 7.232438], [8.562486, 1.237585, 6.208951], [8.665414, 4.227858, 5.307615], [-0.030242, 8.226626, 14.525652], [1.648509, 6.228656, 15.444928], [1.644927, 9.24229, 16.456992], [0.08099, 7.229231, 17.440872], [7.945781, 5.256048, 18.439], [1.647661, 8.238048, 0.999543], [0.072524, 6.267274, 1.991621], [-0.059393, 9.240671, 2.915931], [1.962204, 7.189449, 4.10768], [0.393792, 5.263857, 13.330168], [0.813696, 8.214717, 12.139812], [8.590348, 6.216522, 11.21944], [2.292813, 9.225835, 10.217386], [0.713874, 7.21691, 9.21224], [8.588864, 5.237995, 8.235216], [2.283797, 8.215098, 7.233612], [0.707986, 6.235391, 6.222232], [0.81424, 9.225886, 5.291289]]}}, {"cell": "Σ5(310) tilt boundary with one Pt", "site": "in place of one Mo, 0.3 Å from site 1, 14 neighbours at 2.62–3.40 Å and the next at 4.01", "energy_from_the_grain_eV": -0.913, "k_mesh": [4, 3, 2], "energy_eV": -544048.4770977172, "stress_GPa": [[3.5561, -0.0, 0.126], [-0.0, 2.21, -0.0], [0.126, -0.0, 0.3824]], "total_site_moment_bohr_magnetons": 0.0, "start_made_by": "relaxation in the learned potential PET-OMat", "start_angstrom": {"symbols": ["Mo", "Mo", "Mo", "Mo", "Mo", "Mo", "Mo", "Mo", "Mo", "Mo", "Mo", "Mo", "Mo", "Mo", "Mo", "Mo", "Mo", "Mo", "Mo", "Mo", "Mo", "Mo", "Mo", "Mo", "Mo", "Mo", "Mo", "Mo", "Mo", "Mo", "Mo", "Mo", "Mo", "Mo", "Mo", "Mo", "Mo", "Mo", "Mo", "Mo", "Mo", "Mo", "Mo", "Mo", "Pt", "Mo", "Mo", "Mo", "Mo", "Mo", "Mo", "Mo", "Mo", "Mo", "Mo", "Mo", "Mo", "Mo", "Mo", "Mo", "Mo", "Mo", "Mo", "Mo", "Mo", "Mo", "Mo", "Mo", "Mo", "Mo", "Mo", "Mo", "Mo", "Mo", "Mo", "Mo", "Mo", "Mo", "Mo", "Mo", "Mo", "Mo", "Mo", "Mo", "Mo", "Mo", "Mo", "Mo", "Mo", "Mo", "Mo", "Mo", "Mo", "Mo", "Mo", "Mo", "Mo", "Mo", "Mo", "Mo", "Mo", "Mo", "Mo", "Mo", "Mo", "Mo", "Mo", "Mo"], "cell": [[9.4533, 0.0, 0.0], [0.0, 9.964653, 0.0], [0.0, 0.0, 18.447028]], "positions": [[1.551951, 3.235027, 14.531918], [3.222543, 1.238335, 15.447654], [3.218965, 4.248864, 16.458316], [1.648041, 2.242449, 17.460098], [0.087292, 0.256021, 18.418585], [3.219428, 3.236043, 0.991357], [1.649635, 1.26979, 2.002296], [1.557729, 4.24448, 2.915764], [3.57666, 2.228627, 4.127996], [1.968191, 0.282654, 13.334998], [2.384432, 3.235027, 12.138078], [0.71384, 1.238335, 11.22234], [3.86908, 4.248948, 10.211868], [2.288343, 2.242449, 9.209897], [0.711906, 0.258619, 8.238668], [3.871972, 3.23811, 7.233464], [2.286747, 1.26979, 6.220671], [2.378654, 4.24448, 5.307204], [3.127692, 8.214738, 14.532693], [4.797324, 6.2202, 15.451365], [4.795147, 9.230593, 16.458533], [3.223124, 7.222416, 17.460603], [1.648159, 5.243984, 18.440173], [4.799061, 8.220057, 0.994237], [3.230077, 6.245821, 2.005056], [3.13203, 9.241962, 2.917144], [5.121974, 7.21383, 4.112002], [3.543642, 5.267628, 13.334954], [3.959257, 8.214055, 12.137921], [2.289584, 6.219718, 11.218093], [5.443662, 9.230694, 10.214322], [3.863112, 7.221618, 9.209455], [2.288224, 5.243984, 8.229823], [5.442472, 8.221117, 7.234272], [3.85615, 6.252263, 6.220843], [3.961605, 9.245822, 5.321393], [4.701456, 3.234917, 14.531105], [6.373219, 1.239428, 15.446556], [6.370029, 4.24829, 16.460151], [4.79918, 2.242375, 17.45581], [3.224477, 0.258619, 18.431328], [6.369338, 3.242548, 0.983181], [4.784889, 1.267399, 1.976809], [4.707504, 4.260363, 2.92041], [6.694841, 2.081685, 4.111484], [5.119141, 0.2813, 13.335369], [5.537087, 3.236007, 12.140253], [3.864855, 1.239027, 11.226066], [7.019652, 4.24829, 10.209844], [5.438385, 2.243477, 9.218683], [3.849091, 0.256021, 8.25141], [7.020344, 3.242548, 7.239786], [5.429505, 1.261041, 6.273553], [5.541842, 4.271719, 5.319502], [6.2786, 8.214189, 14.531624], [7.948523, 6.220349, 15.451987], [7.94602, 9.230694, 16.455673], [6.374434, 7.223634, 17.461662], [4.800123, 5.244538, 18.436821], [7.94721, 8.221117, 0.988695], [6.383012, 6.250604, 2.00488], [6.283156, 9.250272, 2.907043], [8.267708, 7.21383, 4.110966], [6.694841, 5.268845, 13.334998], [7.111084, 8.214189, 12.138372], [5.44116, 6.220349, 11.218008], [8.594534, 9.230593, 10.211462], [7.01525, 7.223634, 9.208334], [5.438441, 5.24388, 8.230391], [8.590621, 8.220057, 7.22873], [7.00667, 6.250604, 6.218087], [7.106527, 9.250272, 5.315925], [7.852597, 3.236007, 14.529743], [0.071528, 1.239027, 15.443929], [0.067301, 4.248948, 16.458126], [7.951299, 2.243477, 17.451313], [6.38111, 0.263876, 18.429885], [0.06441, 3.23811, 0.989502], [7.960177, 1.261041, 1.949413], [7.847842, 4.271719, 2.903466], [0.359722, 2.228627, 4.094972], [8.270542, 0.2813, 13.334626], [8.688227, 3.234917, 12.138891], [7.016463, 1.239428, 11.223439], [0.717416, 4.248864, 10.211679], [8.590503, 2.242375, 9.214186], [7.008573, 0.263876, 8.240111], [0.716954, 3.236043, 7.23161], [8.604793, 1.267399, 6.246158], [8.68218, 4.260363, 5.302557], [-0.022873, 8.214055, 14.532075], [1.646799, 6.219718, 15.451902], [1.644311, 9.229848, 16.45283], [0.073271, 7.221618, 17.460541], [7.951242, 5.24388, 18.439605], [1.648372, 8.222269, 0.988396], [0.080233, 6.252263, 2.002124], [-0.025221, 9.245822, 2.901575], [1.968191, 7.209278, 4.111484], [0.392741, 5.267628, 13.335042], [0.808692, 8.214738, 12.137303], [8.592358, 6.2202, 11.21863], [2.292071, 9.229848, 10.217165], [0.71326, 7.222416, 9.209393], [8.589561, 5.244538, 8.233175], [2.28801, 8.222269, 7.23457], [0.706305, 6.245821, 6.217911], [0.804353, 9.241962, 5.305824]]}, "relaxed_by_dft_angstrom": {"symbols": ["Mo", "Mo", "Mo", "Mo", "Mo", "Mo", "Mo", "Mo", "Mo", "Mo", "Mo", "Mo", "Mo", "Mo", "Mo", "Mo", "Mo", "Mo", "Mo", "Mo", "Mo", "Mo", "Mo", "Mo", "Mo", "Mo", "Mo", "Mo", "Mo", "Mo", "Mo", "Mo", "Mo", "Mo", "Mo", "Mo", "Mo", "Mo", "Mo", "Mo", "Mo", "Mo", "Mo", "Mo", "Pt", "Mo", "Mo", "Mo", "Mo", "Mo", "Mo", "Mo", "Mo", "Mo", "Mo", "Mo", "Mo", "Mo", "Mo", "Mo", "Mo", "Mo", "Mo", "Mo", "Mo", "Mo", "Mo", "Mo", "Mo", "Mo", "Mo", "Mo", "Mo", "Mo", "Mo", "Mo", "Mo", "Mo", "Mo", "Mo", "Mo", "Mo", "Mo", "Mo", "Mo", "Mo", "Mo", "Mo", "Mo", "Mo", "Mo", "Mo", "Mo", "Mo", "Mo", "Mo", "Mo", "Mo", "Mo", "Mo", "Mo", "Mo", "Mo", "Mo", "Mo", "Mo", "Mo", "Mo"], "cell": [[9.4533, 0.0, 0.0], [0.0, 9.964653, 0.0], [0.0, 0.0, 18.447028]], "positions": [[1.548326, 3.235836, 14.531366], [3.221514, 1.237209, 15.44848], [3.211942, 4.24922, 16.458607], [1.64154, 2.242369, 17.460575], [0.082861, 0.254467, 18.415821], [3.209887, 3.235768, 0.993433], [1.658011, 1.271656, 2.008478], [1.53854, 4.246288, 2.917102], [3.586574, 2.232454, 4.143838], [1.968191, 0.284962, 13.334998], [2.388057, 3.235836, 12.13863], [0.714869, 1.237209, 11.221515], [3.874128, 4.249012, 10.214069], [2.294843, 2.242369, 9.20942], [0.715428, 0.259876, 8.237971], [3.880858, 3.232721, 7.233628], [2.278371, 1.271656, 6.214489], [2.397842, 4.246288, 5.305866], [3.123021, 8.216061, 14.532362], [4.795674, 6.22177, 15.451893], [4.789836, 9.231555, 16.459474], [3.216766, 7.223773, 17.460901], [1.640941, 5.24514, 18.438531], [4.794144, 8.225156, 0.998111], [3.226851, 6.247672, 1.997514], [3.137144, 9.237982, 2.917752], [5.118309, 7.218209, 4.118934], [3.544954, 5.266467, 13.336112], [3.966875, 8.214724, 12.141678], [2.292596, 6.221392, 11.218114], [5.44936, 9.233075, 10.217179], [3.868305, 7.220007, 9.209835], [2.295442, 5.24514, 8.231464], [5.445358, 8.221158, 7.233576], [3.865095, 6.244363, 6.222802], [3.960091, 9.246482, 5.319826], [4.695681, 3.239707, 14.53095], [6.37309, 1.241455, 15.444669], [6.365334, 4.251003, 16.462909], [4.792618, 2.244233, 17.455397], [3.220955, 0.259876, 18.432024], [6.356776, 3.24637, 0.991167], [4.792899, 1.283298, 1.977319], [4.686126, 4.280109, 2.924964], [6.694841, 1.95165, 4.111484], [5.118419, 0.287701, 13.336413], [5.543136, 3.24177, 12.145806], [3.864072, 1.23948, 11.223546], [7.024349, 4.251003, 10.207087], [5.445275, 2.248065, 9.225228], [3.853522, 0.254467, 8.254174], [7.032907, 3.24637, 7.231801], [5.422254, 1.26784, 6.293824], [5.587305, 4.23725, 5.275354], [6.273386, 8.216623, 14.528836], [7.946169, 6.222394, 15.459457], [7.940322, 9.233075, 16.452817], [6.368606, 7.226416, 17.463124], [4.792733, 5.249881, 18.436043], [7.944325, 8.221158, 0.989392], [6.384287, 6.2451, 2.013199], [6.292179, 9.252933, 2.909012], [8.271373, 7.218209, 4.104033], [6.694841, 5.276174, 13.334998], [7.116297, 8.216623, 12.141159], [5.443513, 6.222394, 11.210538], [8.599847, 9.231555, 10.210521], [7.021077, 7.226416, 9.206871], [5.444842, 5.242199, 8.217712], [8.595539, 8.225156, 7.224856], [7.005395, 6.2451, 6.209768], [7.097504, 9.252933, 5.313956], [7.846547, 3.24177, 14.524189], [0.07231, 1.23948, 15.446449], [0.062255, 4.249012, 16.455926], [7.944407, 2.248065, 17.444767], [6.380796, 0.26742, 18.427883], [0.055525, 3.232721, 0.989339], [7.967429, 1.26784, 1.929143], [7.802377, 4.23725, 2.947614], [0.349809, 2.232454, 4.079129], [8.271263, 0.287701, 13.333583], [8.694001, 3.239707, 12.139046], [7.016592, 1.241455, 11.225326], [0.724441, 4.24922, 10.211389], [8.597065, 2.244233, 9.214598], [7.008887, 0.26742, 8.242112], [0.726496, 3.235768, 7.229535], [8.596784, 1.283298, 6.245649], [8.703556, 4.280109, 5.298003], [-0.030492, 8.214724, 14.528318], [1.643787, 6.221392, 15.451881], [1.638037, 9.229616, 16.454501], [0.068077, 7.220007, 17.46016], [7.94484, 5.242199, 18.452284], [1.640952, 8.223248, 0.991312], [0.071288, 6.244363, 2.000165], [-0.023708, 9.246482, 2.903141], [1.968191, 7.204091, 4.111484], [0.391429, 5.266467, 13.333884], [0.813362, 8.216061, 12.137633], [8.594009, 6.22177, 11.218103], [2.298346, 9.229616, 10.215495], [0.719617, 7.223773, 9.209094], [8.596949, 5.249881, 8.233952], [2.295431, 8.223248, 7.231655], [0.709532, 6.247672, 6.225454], [0.799239, 9.237982, 5.305215]]}}, {"cell": "Σ5(310) tilt boundary with one Pt", "site": "in place of one Mo, 0.1 Å from site 3, 13 neighbours at 2.67–3.20 Å and the next at 4.11", "energy_from_the_grain_eV": -0.706, "k_mesh": [4, 3, 2], "energy_eV": -544048.2691118349, "stress_GPa": [[3.5955, -0.0655, 0.0123], [-0.0655, 2.0957, 0.2898], [0.0123, 0.2898, 0.2604]], "total_site_moment_bohr_magnetons": 0.0, "start_made_by": "relaxation in the learned potential PET-OMat", "start_angstrom": {"symbols": ["Mo", "Mo", "Mo", "Mo", "Mo", "Mo", "Mo", "Mo", "Mo", "Mo", "Mo", "Mo", "Mo", "Mo", "Mo", "Mo", "Mo", "Mo", "Mo", "Mo", "Mo", "Mo", "Mo", "Mo", "Mo", "Mo", "Mo", "Mo", "Mo", "Mo", "Mo", "Mo", "Mo", "Mo", "Mo", "Mo", "Mo", "Mo", "Mo", "Mo", "Mo", "Mo", "Pt", "Mo", "Mo", "Mo", "Mo", "Mo", "Mo", "Mo", "Mo", "Mo", "Mo", "Mo", "Mo", "Mo", "Mo", "Mo", "Mo", "Mo", "Mo", "Mo", "Mo", "Mo", "Mo", "Mo", "Mo", "Mo", "Mo", "Mo", "Mo", "Mo", "Mo", "Mo", "Mo", "Mo", "Mo", "Mo", "Mo", "Mo", "Mo", "Mo", "Mo", "Mo", "Mo", "Mo", "Mo", "Mo", "Mo", "Mo", "Mo", "Mo", "Mo", "Mo", "Mo", "Mo", "Mo", "Mo", "Mo", "Mo", "Mo", "Mo", "Mo", "Mo", "Mo", "Mo", "Mo", "Mo"], "cell": [[9.4533, 0.0, 0.0], [0.0, 9.964653, 0.0], [0.0, 0.0, 18.447028]], "positions": [[1.553795, 3.241307, 14.530796], [3.2188, 1.250579, 15.455475], [3.216567, 4.267437, 16.451257], [1.64166, 2.257116, 17.454022], [0.072069, 0.27983, 18.443196], [3.173128, 3.308537, 0.948474], [1.680656, 1.286565, 1.988213], [1.552018, 4.255374, 2.905081], [3.543555, 2.160718, 4.196427], [1.971439, 0.28669, 13.336163], [2.388927, 3.22849, 12.13905], [0.71653, 1.23258, 11.220914], [3.87442, 4.238082, 10.213868], [2.293229, 2.22936, 9.211863], [0.714366, 0.247629, 8.240286], [3.872794, 3.221807, 7.23425], [2.287489, 1.24656, 6.233205], [2.395444, 4.220246, 5.296525], [3.130206, 8.227427, 14.536259], [4.79267, 6.23226, 15.448599], [4.790406, 9.246179, 16.457635], [3.220844, 7.242593, 17.466941], [1.633276, 5.281367, 18.42602], [4.780365, 8.264023, 1.00216], [3.237985, 6.255944, 2.012123], [3.082522, 9.23903, 2.953172], [5.12152, 7.181494, 4.106752], [3.546238, 5.266324, 13.333582], [3.965974, 8.210966, 12.141561], [2.293349, 6.212737, 11.219364], [5.450038, 9.221624, 10.216426], [3.870093, 7.210941, 9.216672], [2.296015, 5.227496, 8.234528], [5.449675, 8.20165, 7.242241], [3.869344, 6.225237, 6.237632], [3.947023, 9.191931, 5.32972], [4.704031, 3.239495, 14.541981], [6.36685, 1.250665, 15.449009], [6.366119, 4.266605, 16.446379], [4.797297, 2.248755, 17.489815], [3.200292, 0.264217, 18.419985], [6.410514, 3.306853, 0.936794], [4.826717, 1.357449, 1.957487], [4.709201, 4.186638, 2.880838], [6.708997, 2.223652, 4.153953], [5.120351, 0.288502, 13.336274], [5.53936, 3.229286, 12.140843], [3.867885, 1.232434, 11.220634], [7.024271, 4.238473, 10.212198], [5.445633, 2.230058, 9.208972], [3.869584, 0.246932, 8.240834], [7.022037, 3.22643, 7.229761], [5.43699, 1.244576, 6.223091], [5.533792, 4.244781, 5.291458], [6.276643, 8.225714, 14.532985], [7.94372, 6.23279, 15.443013], [7.951409, 9.236979, 16.446064], [6.368414, 7.23909, 17.46135], [4.793899, 5.275068, 18.434021], [7.933294, 8.237723, 1.001924], [6.371186, 6.264913, 2.001604], [6.237713, 9.227315, 2.95286], [8.27416, 7.189839, 4.11079], [6.695114, 5.268294, 13.332007], [7.116564, 8.211636, 12.140197], [5.443734, 6.214285, 11.218408], [8.600204, 9.22274, 10.212161], [7.021972, 7.211857, 9.212853], [5.447009, 5.22706, 8.234653], [8.598053, 8.203349, 7.234803], [7.02122, 6.231178, 6.226051], [7.101495, 9.211855, 5.301311], [7.85107, 3.242334, 14.528876], [0.067095, 1.24923, 15.450518], [0.065479, 4.2639, 16.454276], [7.949438, 2.256806, 17.451407], [6.40685, 0.247413, 18.392406], [0.062891, 3.249681, 0.987303], [7.907703, 1.278653, 1.982739], [7.847155, 4.249725, 2.903888], [0.394976, 2.209027, 4.100386], [8.271239, 0.287439, 13.333422], [8.690318, 3.228437, 12.136212], [7.018269, 1.232887, 11.219189], [0.722082, 4.238175, 10.212104], [8.594876, 2.230653, 9.208715], [7.019819, 0.250691, 8.234596], [0.718836, 3.223255, 7.231927], [8.592929, 1.249617, 6.219863], [8.6945, 4.24245, 5.301418], [-0.022981, 8.224093, 14.528368], [1.643615, 6.233562, 15.44231], [1.633666, 9.239687, 16.451754], [0.068324, 7.244607, 17.460135], [7.955154, 5.277812, 18.423275], [1.635324, 8.24191, 1.001959], [0.073666, 6.262961, 1.999201], [-0.041508, 9.263329, 2.916392], [1.964228, 7.17754, 4.120287], [0.393772, 5.265975, 13.333424], [0.815327, 8.210535, 12.139529], [8.594843, 6.214583, 11.21844], [2.298324, 9.221369, 10.215646], [0.718383, 7.21153, 9.214069], [8.597183, 5.230019, 8.23395], [2.290687, 8.200424, 7.242324], [0.718658, 6.229955, 6.232998], [0.801435, 9.212936, 5.311016]]}, "relaxed_by_dft_angstrom": {"symbols": ["Mo", "Mo", "Mo", "Mo", "Mo", "Mo", "Mo", "Mo", "Mo", "Mo", "Mo", "Mo", "Mo", "Mo", "Mo", "Mo", "Mo", "Mo", "Mo", "Mo", "Mo", "Mo", "Mo", "Mo", "Mo", "Mo", "Mo", "Mo", "Mo", "Mo", "Mo", "Mo", "Mo", "Mo", "Mo", "Mo", "Mo", "Mo", "Mo", "Mo", "Mo", "Mo", "Pt", "Mo", "Mo", "Mo", "Mo", "Mo", "Mo", "Mo", "Mo", "Mo", "Mo", "Mo", "Mo", "Mo", "Mo", "Mo", "Mo", "Mo", "Mo", "Mo", "Mo", "Mo", "Mo", "Mo", "Mo", "Mo", "Mo", "Mo", "Mo", "Mo", "Mo", "Mo", "Mo", "Mo", "Mo", "Mo", "Mo", "Mo", "Mo", "Mo", "Mo", "Mo", "Mo", "Mo", "Mo", "Mo", "Mo", "Mo", "Mo", "Mo", "Mo", "Mo", "Mo", "Mo", "Mo", "Mo", "Mo", "Mo", "Mo", "Mo", "Mo", "Mo", "Mo", "Mo", "Mo", "Mo"], "cell": [[9.4533, 0.0, 0.0], [0.0, 9.964653, 0.0], [0.0, 0.0, 18.447028]], "positions": [[1.548572, 3.246657, 14.527142], [3.216098, 1.254184, 15.456047], [3.212722, 4.268999, 16.448603], [1.638487, 2.264503, 17.451251], [0.075207, 0.282733, 18.439612], [3.164446, 3.30824, 0.954456], [1.679979, 1.295672, 1.985619], [1.551869, 4.252343, 2.908649], [3.56401, 2.125555, 4.212599], [1.968583, 0.286689, 13.333936], [2.392077, 3.228394, 12.141193], [0.714013, 1.231797, 11.222713], [3.877484, 4.236396, 10.21439], [2.297715, 2.226577, 9.211447], [0.716681, 0.24523, 8.245021], [3.88029, 3.220219, 7.233183], [2.281545, 1.244102, 6.235941], [2.402582, 4.199991, 5.286844], [3.1318, 8.230486, 14.538138], [4.794611, 6.236039, 15.447229], [4.785983, 9.251491, 16.460389], [3.215339, 7.244124, 17.467174], [1.631008, 5.281467, 18.427051], [4.777629, 8.271595, 1.002927], [3.236491, 6.254311, 2.011988], [3.087364, 9.245652, 2.958528], [5.123915, 7.183587, 4.096975], [3.542288, 5.269034, 13.333718], [3.968204, 8.210341, 12.144521], [2.292292, 6.210009, 11.216702], [5.45179, 9.219469, 10.217372], [3.872099, 7.209173, 9.216206], [2.299169, 5.224858, 8.228199], [5.452759, 8.197441, 7.241335], [3.867248, 6.222803, 6.235565], [3.945766, 9.185039, 5.329391], [4.699852, 3.240626, 14.543094], [6.363959, 1.255284, 15.446728], [6.362602, 4.267923, 16.443357], [4.796639, 2.254818, 17.482399], [3.203314, 0.271606, 18.429565], [6.39629, 3.307567, 0.949374], [4.843138, 1.369908, 1.939665], [4.706931, 4.177042, 2.880473], [6.723785, 2.208312, 4.146335], [5.117858, 0.286459, 13.33361], [5.540212, 3.230507, 12.141584], [3.865857, 1.2293, 11.220073], [7.026307, 4.236469, 10.213266], [5.450236, 2.229256, 9.210418], [3.872849, 0.245508, 8.239465], [7.026545, 3.227362, 7.230266], [5.43375, 1.238519, 6.22434], [5.532701, 4.24171, 5.293851], [6.277534, 8.230381, 14.535017], [7.944583, 6.236635, 15.443308], [7.944711, 9.241735, 16.446633], [6.36278, 7.236664, 17.460914], [4.791646, 5.279919, 18.436471], [7.929671, 8.242176, 1.002457], [6.374727, 6.264815, 2.001275], [6.225875, 9.22707, 2.967734], [8.273534, 7.19096, 4.110719], [6.691372, 5.271744, 13.330249], [7.119036, 8.212396, 12.144752], [5.442912, 6.212515, 11.21618], [8.601462, 9.220958, 10.213416], [7.024565, 7.211653, 9.213159], [5.450563, 5.227096, 8.233804], [8.601515, 8.200602, 7.234654], [7.019457, 6.227353, 6.226626], [7.098716, 9.215037, 5.301693], [7.847155, 3.246161, 14.526224], [0.065689, 1.253073, 15.451471], [0.059964, 4.267954, 16.451579], [7.943876, 2.25994, 17.451856], [6.407697, 0.250075, 18.391097], [0.051977, 3.252782, 0.97916], [7.912388, 1.281004, 1.983118], [7.848067, 4.246376, 2.905193], [0.396997, 2.19829, 4.097805], [8.269996, 0.288661, 13.329289], [8.692974, 3.230491, 12.137069], [7.015341, 1.232124, 11.219876], [0.724592, 4.237777, 10.214383], [8.599035, 2.230905, 9.210915], [7.023254, 0.251228, 8.23644], [0.725569, 3.225087, 7.232671], [8.592726, 1.24995, 6.228184], [8.705973, 4.234999, 5.298611], [-0.022887, 8.226128, 14.5315], [1.645434, 6.234454, 15.443588], [1.629614, 9.24291, 16.447428], [0.066648, 7.248064, 17.461589], [7.950699, 5.27883, 18.423681], [1.635921, 8.245046, 1.003582], [0.073933, 6.265396, 1.994415], [-0.041255, 9.254889, 2.914939], [1.962256, 7.183933, 4.121066], [0.389032, 5.275324, 13.334773], [0.817339, 8.209157, 12.1443], [8.592612, 6.212546, 11.214434], [2.299022, 9.219189, 10.216515], [0.720186, 7.209734, 9.214324], [8.601058, 5.23001, 8.230322], [2.292901, 8.198414, 7.241791], [0.718745, 6.2304, 6.228148], [0.793652, 9.21443, 5.311821]]}}, {"cell": "clean Σ5(210) tilt boundary", "k_mesh": [4, 5, 2], "energy_eV": -417259.3642981963, "stress_GPa": [[2.1112, -0.0, -0.0], [-0.0, 2.8849, 0.6803], [-0.0, 0.6803, 0.0646]], "total_site_moment_bohr_magnetons": 0.0, "start_made_by": "relaxation in the learned potential PET-OMat", "start_angstrom": {"symbols": ["Mo", "Mo", "Mo", "Mo", "Mo", "Mo", "Mo", "Mo", "Mo", "Mo", "Mo", "Mo", "Mo", "Mo", "Mo", "Mo", "Mo", "Mo", "Mo", "Mo", "Mo", "Mo", "Mo", "Mo", "Mo", "Mo", "Mo", "Mo", "Mo", "Mo", "Mo", "Mo", "Mo", "Mo", "Mo", "Mo", "Mo", "Mo", "Mo", "Mo", "Mo", "Mo", "Mo", "Mo", "Mo", "Mo", "Mo", "Mo", "Mo", "Mo", "Mo", "Mo", "Mo", "Mo", "Mo", "Mo", "Mo", "Mo", "Mo", "Mo", "Mo", "Mo", "Mo", "Mo", "Mo", "Mo", "Mo", "Mo", "Mo", "Mo", "Mo", "Mo", "Mo", "Mo", "Mo", "Mo", "Mo", "Mo", "Mo", "Mo", "Mo", "Mo", "Mo", "Mo"], "cell": [[9.4533, 0.0, 0.0], [0.0, 7.046074, -0.0], [0.0, -3.053299, 20.233088]], "positions": [[2.997783, 3.640136, 15.778866], [1.420515, 1.489416, 16.31053], [2.972782, -0.55738, 17.06934], [1.408091, 4.330616, 17.81642], [2.986838, 2.212335, 18.487894], [1.411616, 0.116367, 19.184777], [2.984653, -1.9943, 19.892651], [1.409103, 5.977842, 0.371061], [2.987166, 3.867176, 1.078935], [1.411288, 1.771207, 1.775817], [2.983641, -0.347074, 2.447291], [1.397232, 4.540922, 3.194372], [2.996065, 2.494126, 3.953182], [1.422233, 0.343406, 4.484846], [1.345103, -1.209489, 15.034734], [1.476311, 3.193314, 13.77445], [9.368434, 0.974636, 13.608447], [1.586668, -1.137845, 12.573951], [9.403434, 3.758377, 11.776877], [1.529087, 1.619054, 11.233586], [9.423526, -0.430827, 10.546249], [1.545776, 4.414369, 9.717463], [9.406837, 2.364488, 9.030125], [1.525684, 0.225165, 8.486834], [0.011118, 5.121387, 7.689761], [1.490684, 3.008906, 6.655264], [9.354061, 0.790228, 6.489261], [2.920653, 5.193031, 5.228978], [6.148883, 3.640136, 15.778866], [4.571615, 1.489416, 16.31053], [6.123882, -0.55738, 17.06934], [4.559191, 4.330616, 17.81642], [6.137938, 2.212335, 18.487894], [4.562716, 0.116367, 19.184777], [6.135753, -1.9943, 19.892651], [4.560203, 5.977842, 0.371061], [6.138266, 3.867176, 1.078935], [4.562388, 1.771207, 1.775817], [6.134741, -0.347074, 2.447291], [4.548332, 4.540922, 3.194372], [6.147165, 2.494126, 3.953182], [4.573333, 0.343406, 4.484846], [4.496203, -1.209489, 15.034734], [4.627411, 3.193314, 13.77445], [3.066234, 0.974636, 13.608447], [4.737768, -1.137845, 12.573951], [3.101234, 3.758377, 11.776877], [4.680187, 1.619054, 11.233586], [3.121326, -0.430827, 10.546249], [4.696876, 4.414369, 9.717463], [3.104637, 2.364488, 9.030125], [4.676784, 0.225165, 8.486834], [3.162218, 5.121387, 7.689761], [4.641784, 3.008906, 6.655264], [3.051861, 0.790228, 6.489261], [6.071753, 5.193031, 5.228978], [9.299983, 3.640136, 15.778866], [7.722715, 1.489416, 16.31053], [9.274982, -0.55738, 17.06934], [7.710291, 4.330616, 17.81642], [9.289038, 2.212335, 18.487894], [7.713816, 0.116367, 19.184777], [9.286853, -1.9943, 19.892651], [7.711303, 5.977842, 0.371061], [9.289366, 3.867176, 1.078935], [7.713488, 1.771207, 1.775817], [9.285841, -0.347074, 2.447291], [7.699432, 4.540922, 3.194372], [9.298265, 2.494126, 3.953182], [7.724433, 0.343406, 4.484846], [7.647303, -1.209489, 15.034734], [7.778511, 3.193314, 13.77445], [6.217334, 0.974636, 13.608447], [7.888868, -1.137845, 12.573951], [6.252334, 3.758377, 11.776877], [7.831287, 1.619054, 11.233586], [6.272426, -0.430827, 10.546249], [7.847976, 4.414369, 9.717463], [6.255737, 2.364488, 9.030125], [7.827884, 0.225165, 8.486834], [6.313318, 5.121387, 7.689761], [7.792884, 3.008906, 6.655264], [6.202961, 0.790228, 6.489261], [9.222853, 5.193031, 5.228978]]}, "relaxed_by_dft_angstrom": {"symbols": ["Mo", "Mo", "Mo", "Mo", "Mo", "Mo", "Mo", "Mo", "Mo", "Mo", "Mo", "Mo", "Mo", "Mo", "Mo", "Mo", "Mo", "Mo", "Mo", "Mo", "Mo", "Mo", "Mo", "Mo", "Mo", "Mo", "Mo", "Mo", "Mo", "Mo", "Mo", "Mo", "Mo", "Mo", "Mo", "Mo", "Mo", "Mo", "Mo", "Mo", "Mo", "Mo", "Mo", "Mo", "Mo", "Mo", "Mo", "Mo", "Mo", "Mo", "Mo", "Mo", "Mo", "Mo", "Mo", "Mo", "Mo", "Mo", "Mo", "Mo", "Mo", "Mo", "Mo", "Mo", "Mo", "Mo", "Mo", "Mo", "Mo", "Mo", "Mo", "Mo", "Mo", "Mo", "Mo", "Mo", "Mo", "Mo", "Mo", "Mo", "Mo", "Mo", "Mo", "Mo"], "cell": [[9.4533, 0.0, 0.0], [0.0, 7.046074, 0.0], [0.0, -3.053299, 20.233088]], "positions": [[2.954539, 3.603822, 15.80185], [1.395892, 1.450351, 16.31299], [2.915157, -0.58458, 17.067866], [1.364966, 4.325785, 17.814678], [2.950247, 2.198098, 18.488725], [1.375812, 0.106427, 19.184645], [2.944017, -1.994581, 19.902513], [1.368467, 5.978123, 0.361198], [2.951362, 3.877115, 1.079066], [1.374697, 1.785444, 1.774987], [2.940516, -0.342243, 2.449033], [1.339607, 4.568123, 3.195846], [2.971442, 2.533191, 3.950722], [1.378989, 0.37972, 4.461862], [1.226199, -1.214053, 15.004457], [1.498674, 3.257589, 13.785637], [9.393061, 1.011698, 13.588055], [1.709827, -1.13447, 12.574357], [9.481789, 3.753177, 11.771745], [1.596245, 1.622353, 11.228971], [9.508416, -0.436899, 10.548384], [1.630666, 4.420441, 9.715327], [9.473995, 2.361189, 9.034741], [1.604039, 0.230365, 8.491966], [0.134277, 5.118012, 7.689355], [1.515311, 2.971844, 6.675657], [9.376424, 0.725953, 6.478075], [2.801749, 5.197595, 5.259254], [6.105639, 3.603822, 15.80185], [4.546992, 1.450351, 16.31299], [6.066257, -0.58458, 17.067866], [4.516066, 4.325785, 17.814678], [6.101347, 2.198098, 18.488725], [4.526912, 0.106427, 19.184645], [6.095117, -1.994581, 19.902513], [4.519567, 5.978123, 0.361198], [6.102462, 3.877115, 1.079066], [4.525797, 1.785444, 1.774987], [6.091616, -0.342243, 2.449033], [4.490707, 4.568123, 3.195846], [6.122542, 2.533191, 3.950722], [4.530089, 0.37972, 4.461862], [4.377299, -1.214053, 15.004457], [4.649774, 3.257589, 13.785637], [3.090861, 1.011698, 13.588055], [4.860927, -1.13447, 12.574357], [3.179589, 3.753177, 11.771745], [4.747345, 1.622353, 11.228971], [3.206216, -0.436899, 10.548384], [4.781766, 4.420441, 9.715327], [3.171795, 2.361189, 9.034741], [4.755139, 0.230365, 8.491966], [3.285377, 5.118012, 7.689355], [4.666411, 2.971844, 6.675657], [3.074224, 0.725953, 6.478075], [5.952849, 5.197595, 5.259254], [9.256739, 3.603822, 15.80185], [7.698092, 1.450351, 16.31299], [9.217357, -0.58458, 17.067866], [7.667166, 4.325785, 17.814678], [9.252447, 2.198098, 18.488725], [7.678012, 0.106427, 19.184645], [9.246217, -1.994581, 19.902513], [7.670667, 5.978123, 0.361198], [9.253562, 3.877115, 1.079066], [7.676897, 1.785444, 1.774987], [9.242716, -0.342243, 2.449033], [7.641807, 4.568123, 3.195846], [9.273642, 2.533191, 3.950722], [7.681189, 0.37972, 4.461862], [7.528399, -1.214053, 15.004457], [7.800874, 3.257589, 13.785637], [6.241961, 1.011698, 13.588055], [8.012027, -1.13447, 12.574357], [6.330689, 3.753177, 11.771745], [7.898445, 1.622353, 11.228971], [6.357316, -0.436899, 10.548384], [7.932866, 4.420441, 9.715327], [6.322895, 2.361189, 9.034741], [7.906239, 0.230365, 8.491966], [6.436477, 5.118012, 7.689355], [7.817511, 2.971844, 6.675657], [6.225324, 0.725953, 6.478075], [9.103949, 5.197595, 5.259254]]}}, {"cell": "Σ5(210) tilt boundary with one Pt", "site": "in place of one Mo, 0.2 Å from site 1, 12 neighbours at 2.58–3.14 Å and the next at 4.19", "energy_from_the_grain_eV": -1.847, "k_mesh": [4, 5, 2], "energy_eV": -424830.07022159814, "stress_GPa": [[2.3947, 0.0567, -0.1477], [0.0567, 2.761, 0.2394], [-0.1477, 0.2394, 0.3468]], "total_site_moment_bohr_magnetons": 0.0, "start_made_by": "relaxation in the learned potential PET-OMat", "start_angstrom": {"symbols": ["Mo", "Mo", "Mo", "Mo", "Mo", "Mo", "Mo", "Mo", "Mo", "Mo", "Mo", "Mo", "Mo", "Mo", "Mo", "Mo", "Mo", "Mo", "Mo", "Mo", "Mo", "Mo", "Mo", "Mo", "Mo", "Mo", "Pt", "Mo", "Mo", "Mo", "Mo", "Mo", "Mo", "Mo", "Mo", "Mo", "Mo", "Mo", "Mo", "Mo", "Mo", "Mo", "Mo", "Mo", "Mo", "Mo", "Mo", "Mo", "Mo", "Mo", "Mo", "Mo", "Mo", "Mo", "Mo", "Mo", "Mo", "Mo", "Mo", "Mo", "Mo", "Mo", "Mo", "Mo", "Mo", "Mo", "Mo", "Mo", "Mo", "Mo", "Mo", "Mo", "Mo", "Mo", "Mo", "Mo", "Mo", "Mo", "Mo", "Mo", "Mo", "Mo", "Mo", "Mo"], "cell": [[9.4533, 0.0, 0.0], [0.0, 7.046074, 0.0], [0.0, -3.053299, 20.233088]], "positions": [[2.949044, 3.5791, 15.816867], [1.388729, 1.42382, 16.317407], [2.897722, -0.615421, 17.081901], [1.351091, 4.295611, 17.827173], [2.936886, 2.165544, 18.496539], [1.360142, 0.074751, 19.194065], [2.926742, -2.029069, 19.912068], [1.349367, 5.93899, 0.375959], [2.930687, 3.84047, 1.083631], [1.354895, 1.744787, 1.785475], [2.930953, -0.385251, 2.445151], [1.311486, 4.52361, 3.220283], [2.940639, 2.48359, 3.940577], [1.37828, 0.324694, 4.453873], [1.197933, -1.223321, 15.004546], [1.513768, 3.266682, 13.792885], [9.414319, 1.022154, 13.584208], [1.748928, -1.118604, 12.581482], [9.515458, 3.761638, 11.768181], [1.626099, 1.643687, 11.229503], [9.546557, -0.407184, 10.552619], [1.667462, 4.446004, 9.717194], [9.507964, 2.392984, 8.976771], [1.651819, 0.264047, 8.527988], [0.19954, 5.216541, 7.732331], [1.523978, 3.168364, 6.694262], [9.375101, 0.874582, 6.489424], [2.759536, 5.202308, 5.258919], [6.101651, 3.581101, 15.81681], [4.540346, 1.424258, 16.318601], [6.051206, -0.614367, 17.080202], [4.503767, 4.296938, 17.824565], [6.088011, 2.165401, 18.496697], [4.513411, 0.074471, 19.194797], [6.078845, -2.030523, 19.908785], [4.501062, 5.940733, 0.370297], [6.084363, 3.841242, 1.085803], [4.506236, 1.746834, 1.78259], [6.058265, -0.383485, 2.449607], [4.467424, 4.530538, 3.207734], [6.101837, 2.499466, 3.942689], [4.513624, 0.356851, 4.50365], [4.346388, -1.223754, 15.009529], [4.665925, 3.260192, 13.794128], [3.111161, 1.02017, 13.602619], [4.906967, -1.123364, 12.589915], [3.210085, 3.77032, 11.784464], [4.779105, 1.637176, 11.239301], [3.257969, -0.421443, 10.565648], [4.824407, 4.440336, 9.727996], [3.203931, 2.391365, 9.046298], [4.787311, 0.264181, 8.478095], [3.353186, 5.187156, 7.708436], [4.676425, 3.009208, 6.712408], [3.052946, 0.824611, 6.486532], [5.89406, 5.22977, 5.281605], [9.252023, 3.579656, 15.81817], [7.692237, 1.425079, 16.319063], [9.201052, -0.615564, 17.080377], [7.654887, 4.297209, 17.827164], [9.238468, 2.163125, 18.500908], [7.664716, 0.074533, 19.196608], [9.230201, -2.029349, 19.913863], [7.653487, 5.941789, 0.376275], [9.23268, 3.837714, 1.10384], [7.658347, 1.748126, 1.787253], [9.224646, -0.369647, 2.468482], [7.621525, 4.531054, 3.229482], [9.253231, 2.491263, 3.995391], [7.644211, 0.337428, 4.449046], [7.499581, -1.220788, 15.003533], [7.818826, 3.265374, 13.794381], [6.263601, 1.020987, 13.605537], [8.060906, -1.127245, 12.58001], [6.363338, 3.762629, 11.781942], [7.935299, 1.637641, 11.233997], [6.385307, -0.424369, 10.573243], [7.979899, 4.433441, 9.720425], [6.368995, 2.376039, 9.038591], [7.922659, 0.243862, 8.534886], [6.503153, 5.168312, 7.722881], [7.795297, 3.180673, 6.272862], [6.265222, 0.822007, 6.49156], [9.062354, 5.252998, 5.266912]]}, "relaxed_by_dft_angstrom": {"symbols": ["Mo", "Mo", "Mo", "Mo", "Mo", "Mo", "Mo", "Mo", "Mo", "Mo", "Mo", "Mo", "Mo", "Mo", "Mo", "Mo", "Mo", "Mo", "Mo", "Mo", "Mo", "Mo", "Mo", "Mo", "Mo", "Mo", "Pt", "Mo", "Mo", "Mo", "Mo", "Mo", "Mo", "Mo", "Mo", "Mo", "Mo", "Mo", "Mo", "Mo", "Mo", "Mo", "Mo", "Mo", "Mo", "Mo", "Mo", "Mo", "Mo", "Mo", "Mo", "Mo", "Mo", "Mo", "Mo", "Mo", "Mo", "Mo", "Mo", "Mo", "Mo", "Mo", "Mo", "Mo", "Mo", "Mo", "Mo", "Mo", "Mo", "Mo", "Mo", "Mo", "Mo", "Mo", "Mo", "Mo", "Mo", "Mo", "Mo", "Mo", "Mo", "Mo", "Mo", "Mo"], "cell": [[9.4533, 0.0, 0.0], [0.0, 7.046074, 0.0], [0.0, -3.053299, 20.233088]], "positions": [[2.953989, 3.568302, 15.820284], [1.387991, 1.414807, 16.316152], [2.896448, -0.622625, 17.079322], [1.350398, 4.284686, 17.830546], [2.933971, 2.154661, 18.498618], [1.357377, 0.063497, 19.191429], [2.922627, -2.042638, 19.909158], [1.347724, 5.92491, 0.379938], [2.924649, 3.825885, 1.085197], [1.349927, 1.723726, 1.782887], [2.926191, -0.397137, 2.454536], [1.31706, 4.494134, 3.227037], [2.929586, 2.451902, 3.931146], [1.388335, 0.294679, 4.474838], [1.204073, -1.241632, 15.003696], [1.523705, 3.254599, 13.79174], [9.406493, 1.02234, 13.574303], [1.723755, -1.099335, 12.577277], [9.517243, 3.788128, 11.767264], [1.628155, 1.661943, 11.221631], [9.543744, -0.387942, 10.538311], [1.673506, 4.459333, 9.715392], [9.516288, 2.419353, 8.984991], [1.655327, 0.285756, 8.504456], [0.198341, 5.235302, 7.717634], [1.528327, 3.170864, 6.672753], [9.379034, 0.941622, 6.494802], [2.784557, 5.187331, 5.255531], [6.108085, 3.57243, 15.82287], [4.5407, 1.417363, 16.316297], [6.051696, -0.621026, 17.076144], [4.503379, 4.288195, 17.829189], [6.084883, 2.155043, 18.499509], [4.51013, 0.064522, 19.192475], [6.073273, -2.043099, 19.908527], [4.498784, 5.92596, 0.37675], [6.076906, 3.82711, 1.08594], [4.503005, 1.729286, 1.780373], [6.064939, -0.392816, 2.458942], [4.477412, 4.506206, 3.216176], [6.088148, 2.466804, 3.942042], [4.51502, 0.323634, 4.503162], [4.362337, -1.24203, 15.006035], [4.679026, 3.255741, 13.795362], [3.107241, 1.019155, 13.594728], [4.885551, -1.106645, 12.586273], [3.213685, 3.801036, 11.796609], [4.783001, 1.657121, 11.244857], [3.248511, -0.394696, 10.56443], [4.825347, 4.457734, 9.73195], [3.213357, 2.420306, 9.052273], [4.781358, 0.281962, 8.491275], [3.342307, 5.21778, 7.713196], [4.683784, 3.0581, 6.709349], [3.065121, 0.890767, 6.490828], [5.923942, 5.226332, 5.267898], [9.257086, 3.569568, 15.822029], [7.69187, 1.415568, 16.319221], [9.200134, -0.623288, 17.076931], [7.654481, 4.287018, 17.832076], [9.234923, 2.151752, 18.504593], [7.661456, 0.062686, 19.199016], [9.225507, -2.040558, 19.912802], [7.651122, 5.929043, 0.382671], [9.226943, 3.822696, 1.109004], [7.653336, 1.728307, 1.793133], [9.226125, -0.383096, 2.479309], [7.628805, 4.506878, 3.234672], [9.241433, 2.45644, 3.984274], [7.645504, 0.313256, 4.487596], [7.514071, -1.236615, 15.000283], [7.833204, 3.255281, 13.797145], [6.258325, 1.026375, 13.60391], [8.038184, -1.111783, 12.568044], [6.368375, 3.79196, 11.790356], [7.939108, 1.656347, 11.233075], [6.385452, -0.397711, 10.565647], [7.982821, 4.443839, 9.706246], [6.369799, 2.39735, 9.043554], [7.913996, 0.270934, 8.518523], [6.489628, 5.195166, 7.718138], [7.780701, 3.178344, 6.261806], [6.238685, 0.86428, 6.501895], [9.09036, 5.245706, 5.257492]]}}, {"cell": "Σ5(210) tilt boundary with one Pt", "site": "in place of one Mo, 0.2 Å from site 3, 12 neighbours at 2.57–3.26 Å and the next at 3.86", "energy_from_the_grain_eV": -1.697, "k_mesh": [4, 5, 2], "energy_eV": -424829.91926283843, "stress_GPa": [[2.3044, 0.0416, 0.259], [0.0416, 3.0434, 0.3299], [0.259, 0.3299, -0.3017]], "total_site_moment_bohr_magnetons": 0.0, "start_made_by": "relaxation in the learned potential PET-OMat", "start_angstrom": {"symbols": ["Mo", "Mo", "Mo", "Mo", "Mo", "Mo", "Mo", "Mo", "Mo", "Mo", "Mo", "Mo", "Mo", "Mo", "Mo", "Mo", "Mo", "Mo", "Mo", "Mo", "Mo", "Mo", "Mo", "Mo", "Mo", "Mo", "Mo", "Mo", "Mo", "Mo", "Mo", "Mo", "Mo", "Mo", "Mo", "Mo", "Mo", "Mo", "Mo", "Mo", "Mo", "Mo", "Mo", "Mo", "Mo", "Mo", "Mo", "Mo", "Mo", "Mo", "Mo", "Mo", "Mo", "Mo", "Mo", "Pt", "Mo", "Mo", "Mo", "Mo", "Mo", "Mo", "Mo", "Mo", "Mo", "Mo", "Mo", "Mo", "Mo", "Mo", "Mo", "Mo", "Mo", "Mo", "Mo", "Mo", "Mo", "Mo", "Mo", "Mo", "Mo", "Mo", "Mo", "Mo"], "cell": [[9.4533, 0.0, 0.0], [0.0, 7.046074, 0.0], [0.0, -3.053299, 20.233088]], "positions": [[2.99082, 3.591645, 15.811007], [1.433373, 1.439166, 16.315248], [2.975788, -0.598893, 17.078523], [1.414824, 4.308775, 17.82523], [2.996816, 2.182456, 18.492286], [1.422167, 0.090679, 19.190782], [2.993679, -2.012763, 19.908304], [1.417317, 5.960871, 0.378359], [2.983877, 3.857202, 1.069356], [1.421376, 1.765547, 1.789721], [2.986013, -0.355999, 2.45955], [1.400316, 4.553001, 3.244908], [3.002015, 2.535602, 3.95056], [1.414697, 0.34083, 4.487244], [1.338973, -1.22111, 15.018922], [1.480343, 3.272412, 13.791252], [9.359869, 1.017794, 13.585469], [1.581167, -1.120154, 12.583726], [9.414354, 3.765931, 11.782303], [1.525107, 1.636448, 11.237988], [9.420231, -0.420597, 10.555298], [1.542864, 4.434624, 9.736559], [9.402991, 2.375578, 9.040393], [1.536331, 0.260797, 8.494442], [0.045744, 5.140227, 7.71592], [1.482639, 3.016834, 6.634041], [9.352278, 0.760832, 6.479993], [3.022872, 5.212706, 5.264393], [6.141347, 3.591543, 15.80935], [4.584569, 1.438847, 16.316809], [6.126966, -0.599378, 17.077718], [4.566145, 4.312408, 17.821458], [6.148026, 2.184416, 18.493832], [4.573528, 0.09157, 19.191777], [6.143967, -2.012328, 19.915251], [4.567462, 5.965984, 0.363785], [6.148817, 3.862596, 1.079897], [4.575109, 1.7703, 1.785723], [6.141474, -0.356063, 2.46141], [4.529762, 4.549873, 3.149562], [6.160023, 2.564193, 3.968926], [4.567335, 0.394356, 4.464597], [4.489366, -1.220317, 15.015164], [4.631352, 3.269592, 13.792032], [3.058708, 1.017794, 13.585469], [4.732862, -1.122657, 12.57522], [3.111608, 3.765931, 11.782303], [4.676637, 1.637075, 11.231708], [3.118796, -0.420597, 10.555298], [4.699602, 4.435265, 9.714339], [3.100523, 2.375578, 9.040393], [4.686117, 0.23622, 8.494382], [3.116589, 5.140227, 7.71592], [4.651521, 2.978696, 6.702007], [3.061707, 0.760832, 6.479993], [6.065623, 5.189655, 5.213377], [9.291873, 3.591645, 15.811007], [7.735476, 1.438847, 16.316809], [9.278144, -0.598893, 17.078523], [7.716802, 4.312408, 17.821458], [9.299235, 2.182456, 18.492286], [7.724105, 0.09157, 19.191777], [9.294254, -2.012763, 19.908304], [7.720471, 5.965984, 0.363785], [9.313757, 3.857202, 1.069356], [7.720943, 1.7703, 1.785723], [9.296934, -0.355999, 2.45955], [7.724169, 4.549873, 3.149562], [9.31803, 2.535602, 3.95056], [7.715359, 0.394356, 4.464597], [7.64188, -1.220317, 15.015164], [7.782634, 3.269592, 13.792032], [6.209289, 1.018919, 13.588431], [7.882771, -1.122657, 12.57522], [6.262981, 3.764408, 11.782606], [7.826876, 1.637075, 11.231708], [6.269514, -0.423618, 10.554555], [7.839425, 4.435265, 9.714339], [6.251757, 2.371069, 9.040325], [7.839844, 0.23622, 8.494382], [6.307817, 5.165424, 7.739671], [7.767057, 2.978696, 6.702007], [6.206993, 0.736998, 6.480223], [9.108373, 5.212706, 5.264393]]}, "relaxed_by_dft_angstrom": {"symbols": ["Mo", "Mo", "Mo", "Mo", "Mo", "Mo", "Mo", "Mo", "Mo", "Mo", "Mo", "Mo", "Mo", "Mo", "Mo", "Mo", "Mo", "Mo", "Mo", "Mo", "Mo", "Mo", "Mo", "Mo", "Mo", "Mo", "Mo", "Mo", "Mo", "Mo", "Mo", "Mo", "Mo", "Mo", "Mo", "Mo", "Mo", "Mo", "Mo", "Mo", "Mo", "Mo", "Mo", "Mo", "Mo", "Mo", "Mo", "Mo", "Mo", "Mo", "Mo", "Mo", "Mo", "Mo", "Mo", "Pt", "Mo", "Mo", "Mo", "Mo", "Mo", "Mo", "Mo", "Mo", "Mo", "Mo", "Mo", "Mo", "Mo", "Mo", "Mo", "Mo", "Mo", "Mo", "Mo", "Mo", "Mo", "Mo", "Mo", "Mo", "Mo", "Mo", "Mo", "Mo"], "cell": [[9.4533, 0.0, 0.0], [0.0, 7.046074, 0.0], [0.0, -3.053299, 20.233088]], "positions": [[2.960021, 3.563283, 15.826137], [1.397122, 1.410417, 16.317037], [2.908058, -0.628576, 17.08381], [1.364086, 4.28153, 17.8342], [2.950913, 2.147425, 18.499403], [1.378121, 0.056171, 19.196048], [2.94749, -2.050353, 19.907911], [1.373318, 5.927056, 0.373455], [2.9406, 3.817187, 1.076407], [1.377082, 1.714567, 1.786766], [2.951991, -0.395333, 2.466802], [1.367036, 4.511823, 3.21154], [2.967519, 2.469224, 3.938476], [1.387056, 0.271349, 4.506366], [1.215902, -1.237819, 15.009023], [1.512621, 3.278985, 13.797901], [9.397979, 1.040637, 13.556621], [1.693214, -1.081221, 12.577239], [9.485293, 3.817045, 11.789967], [1.59654, 1.689537, 11.236464], [9.500986, -0.374841, 10.546347], [1.621249, 4.486736, 9.737494], [9.473259, 2.429618, 9.031493], [1.599509, 0.323019, 8.496897], [0.150782, 5.199714, 7.695316], [1.484693, 3.097888, 6.202468], [9.362119, 0.817453, 6.486375], [2.876213, 5.193912, 5.250245], [6.110463, 3.561868, 15.824092], [4.547013, 1.409615, 16.314894], [6.058083, -0.630993, 17.083856], [4.514084, 4.280793, 17.83427], [6.100106, 2.150683, 18.495811], [4.530321, 0.056181, 19.195498], [6.096218, -2.04587, 19.922099], [4.522322, 5.923848, 0.378689], [6.100125, 3.828076, 1.083396], [4.533721, 1.719946, 1.801086], [6.104837, -0.397108, 2.4737], [4.492076, 4.496204, 3.194048], [6.117436, 2.510175, 3.959784], [4.55385, 0.293183, 4.509971], [4.3631, -1.237001, 15.012262], [4.665435, 3.281693, 13.802751], [3.092202, 1.044078, 13.57381], [4.850977, -1.076879, 12.591058], [3.178096, 3.819247, 11.792623], [4.753011, 1.683601, 11.243942], [3.202471, -0.365198, 10.566332], [4.785148, 4.485188, 9.733027], [3.170737, 2.43817, 9.034563], [4.743596, 0.291033, 8.50966], [3.228613, 5.210333, 7.743504], [4.664438, 3.043832, 6.749058], [3.082428, 0.856187, 6.477607], [6.139501, 5.158684, 5.204186], [9.262084, 3.565345, 15.826048], [7.698352, 1.41033, 16.316495], [9.210668, -0.627704, 17.075899], [7.664512, 4.284682, 17.830222], [9.253569, 2.147441, 18.494333], [7.678268, 0.059909, 19.192139], [9.245613, -2.046683, 19.903255], [7.673195, 5.930229, 0.3681], [9.261031, 3.81998, 1.071724], [7.67097, 1.734048, 1.786402], [9.257527, -0.387761, 2.463173], [7.697356, 4.508372, 3.149368], [9.283472, 2.485144, 3.940576], [7.697516, 0.349453, 4.480303], [7.512142, -1.238655, 15.004824], [7.819715, 3.278449, 13.801541], [6.245305, 1.042669, 13.591392], [8.004806, -1.080417, 12.578119], [6.335416, 3.812078, 11.792336], [7.903481, 1.682084, 11.234572], [6.354077, -0.377236, 10.568719], [7.917961, 4.477654, 9.71532], [6.316514, 2.420932, 9.049829], [7.88812, 0.271137, 8.500428], [6.368876, 5.224982, 7.763417], [7.821415, 3.048281, 6.754346], [6.205572, 0.824435, 6.493562], [9.09243, 5.189239, 5.267601]]}}, {"cell": "Σ5(210) tilt boundary with one Pt", "site": "in place of one Mo, 0.2 Å from site 4, 12 neighbours at 2.56–3.27 Å and the next at 3.85", "energy_from_the_grain_eV": -1.669, "k_mesh": [4, 5, 2], "energy_eV": -424829.89112855156, "stress_GPa": [[2.2728, 0.0346, 0.2313], [0.0346, 3.0372, 0.1589], [0.2313, 0.1589, -0.3826]], "total_site_moment_bohr_magnetons": 0.0, "start_made_by": "relaxation in the learned potential PET-OMat", "start_angstrom": {"symbols": ["Mo", "Mo", "Mo", "Mo", "Mo", "Mo", "Mo", "Mo", "Mo", "Mo", "Mo", "Mo", "Mo", "Mo", "Mo", "Mo", "Mo", "Mo", "Mo", "Mo", "Mo", "Mo", "Mo", "Mo", "Pt", "Mo", "Mo", "Mo", "Mo", "Mo", "Mo", "Mo", "Mo", "Mo", "Mo", "Mo", "Mo", "Mo", "Mo", "Mo", "Mo", "Mo", "Mo", "Mo", "Mo", "Mo", "Mo", "Mo", "Mo", "Mo", "Mo", "Mo", "Mo", "Mo", "Mo", "Mo", "Mo", "Mo", "Mo", "Mo", "Mo", "Mo", "Mo", "Mo", "Mo", "Mo", "Mo", "Mo", "Mo", "Mo", "Mo", "Mo", "Mo", "Mo", "Mo", "Mo", "Mo", "Mo", "Mo", "Mo", "Mo", "Mo", "Mo", "Mo"], "cell": [[9.4533, 0.0, 0.0], [0.0, 7.046074, 0.0], [0.0, -3.053299, 20.233088]], "positions": [[2.989874, 3.579611, 15.821856], [1.433531, 1.423991, 16.319593], [2.975261, -0.618208, 17.087221], [1.414103, 4.28956, 17.831824], [2.996053, 2.159946, 18.49825], [1.421478, 0.06645, 19.196859], [2.993128, -2.038564, 19.914997], [1.416733, 5.929023, 0.376565], [2.996494, 3.832285, 1.08455], [1.421094, 1.732986, 1.784964], [2.988613, -0.388773, 2.457059], [1.39716, 4.517732, 3.227345], [3.00823, 2.475876, 3.939287], [1.414611, 0.308716, 4.489608], [1.336993, -1.220625, 15.023181], [1.478556, 3.287225, 13.801041], [9.36039, 1.03751, 13.562063], [1.57814, -1.085917, 12.58667], [9.414082, 3.801268, 11.791659], [1.518231, 1.676951, 11.232881], [9.420615, -0.37811, 10.554796], [1.568258, 4.465146, 9.782696], [9.402858, 2.468421, 9.001455], [1.543897, 0.322261, 8.514785], [0.005618, 5.178679, 7.784323], [1.480069, 3.013948, 6.275054], [9.358094, 0.762721, 6.491115], [2.964141, 5.183168, 5.260862], [6.141721, 3.579611, 15.821856], [4.584474, 1.424628, 16.320303], [6.127572, -0.618208, 17.087221], [4.565925, 4.291168, 17.829381], [6.1489, 2.159946, 18.49825], [4.573268, 0.069252, 19.19552], [6.143707, -2.038564, 19.914997], [4.568418, 5.931996, 0.368616], [6.150041, 3.832285, 1.08455], [4.572477, 1.735594, 1.777771], [6.143236, -0.388773, 2.457059], [4.551417, 4.521061, 3.18915], [6.160717, 2.475876, 3.939287], [4.565798, 0.339986, 4.482888], [4.490074, -1.223019, 15.02614], [4.631444, 3.275289, 13.80299], [3.057654, 1.038221, 13.598915], [4.732268, -1.086022, 12.584195], [3.12156, 3.800877, 11.807948], [4.676208, 1.67367, 11.23229], [3.121039, -0.37891, 10.558415], [4.693965, 4.481843, 9.725958], [3.103874, 2.437304, 9.042109], [4.687432, 0.265954, 8.493241], [3.09243, 5.18333, 7.726535], [4.63374, 3.069074, 6.79377], [3.052269, 0.783199, 6.491034], [6.016006, 5.183168, 5.260862], [9.292448, 3.577833, 15.824251], [7.735416, 1.423991, 16.319593], [9.278067, -0.618644, 17.089425], [7.717746, 4.28956, 17.831824], [9.299127, 2.157004, 18.50052], [7.725057, 0.06645, 19.196859], [9.295068, -2.04126, 19.912755], [7.720102, 5.929023, 0.376565], [9.299918, 3.829675, 1.092409], [7.723859, 1.732986, 1.784964], [9.292575, -0.39374, 2.465504], [7.705673, 4.517732, 3.227345], [9.311124, 2.467508, 3.940131], [7.716984, 0.308716, 4.489608], [7.643154, -1.220625, 15.023181], [7.784331, 3.287225, 13.801041], [6.209825, 1.038221, 13.598915], [7.886395, -1.085917, 12.58667], [6.253303, 3.800877, 11.807948], [7.834184, 1.676951, 11.232881], [6.26689, -0.37891, 10.558415], [7.819671, 4.465146, 9.782696], [6.248541, 2.437304, 9.042109], [7.830966, 0.322261, 8.514785], [6.372105, 5.18333, 7.726535], [7.78741, 3.013948, 6.275054], [6.210618, 0.783199, 6.491034], [9.216724, 5.201511, 5.26101]]}, "relaxed_by_dft_angstrom": {"symbols": ["Mo", "Mo", "Mo", "Mo", "Mo", "Mo", "Mo", "Mo", "Mo", "Mo", "Mo", "Mo", "Mo", "Mo", "Mo", "Mo", "Mo", "Mo", "Mo", "Mo", "Mo", "Mo", "Mo", "Mo", "Pt", "Mo", "Mo", "Mo", "Mo", "Mo", "Mo", "Mo", "Mo", "Mo", "Mo", "Mo", "Mo", "Mo", "Mo", "Mo", "Mo", "Mo", "Mo", "Mo", "Mo", "Mo", "Mo", "Mo", "Mo", "Mo", "Mo", "Mo", "Mo", "Mo", "Mo", "Mo", "Mo", "Mo", "Mo", "Mo", "Mo", "Mo", "Mo", "Mo", "Mo", "Mo", "Mo", "Mo", "Mo", "Mo", "Mo", "Mo", "Mo", "Mo", "Mo", "Mo", "Mo", "Mo", "Mo", "Mo", "Mo", "Mo", "Mo", "Mo"], "cell": [[9.4533, 0.0, 0.0], [0.0, 7.046074, 0.0], [0.0, -3.053299, 20.233088]], "positions": [[2.961526, 3.553378, 15.83091], [1.403889, 1.398386, 16.316649], [2.907375, -0.643852, 17.084958], [1.365665, 4.268296, 17.836626], [2.951334, 2.133049, 18.50031], [1.378594, 0.041955, 19.193338], [2.946905, -2.062678, 19.911052], [1.372282, 5.905257, 0.377468], [2.951153, 3.806078, 1.088377], [1.37409, 1.703495, 1.780038], [2.952692, -0.407994, 2.457405], [1.357935, 4.488281, 3.22167], [2.963254, 2.434129, 3.933585], [1.392723, 0.276166, 4.497739], [1.204297, -1.241428, 15.004556], [1.524362, 3.279861, 13.80345], [9.39831, 1.043363, 13.53632], [1.685371, -1.059649, 12.572845], [9.486039, 3.846665, 11.797146], [1.597265, 1.709429, 11.213772], [9.508652, -0.345504, 10.544035], [1.659386, 4.494603, 9.756141], [9.47883, 2.512157, 9.00797], [1.587067, 0.316586, 8.487437], [0.007724, 5.201348, 7.775783], [1.478662, 3.057727, 6.226002], [9.381691, 0.845873, 6.491323], [2.902304, 5.177616, 5.240891], [6.113857, 3.562083, 15.828396], [4.551376, 1.400548, 16.313442], [6.059739, -0.641461, 17.087072], [4.516773, 4.26871, 17.836219], [6.10405, 2.135395, 18.498775], [4.530499, 0.046307, 19.192162], [6.094114, -2.065852, 19.916919], [4.525142, 5.903141, 0.378286], [6.101051, 3.804048, 1.087054], [4.530576, 1.709458, 1.779141], [6.102508, -0.415989, 2.473099], [4.521169, 4.489321, 3.210811], [6.117509, 2.433203, 3.940801], [4.536041, 0.301704, 4.498667], [4.358875, -1.239227, 15.016117], [4.670092, 3.262126, 13.809345], [3.093171, 1.046872, 13.588665], [4.845576, -1.061147, 12.590513], [3.190954, 3.847432, 11.815695], [4.754033, 1.704917, 11.241599], [3.204986, -0.339645, 10.561307], [4.786236, 4.517077, 9.745642], [3.173217, 2.482924, 9.040305], [4.754062, 0.303336, 8.505086], [3.278183, 5.241262, 7.74083], [4.659211, 3.11761, 6.801143], [3.061046, 0.874849, 6.507275], [5.964928, 5.171212, 5.288598], [9.267867, 3.551867, 15.835833], [7.70242, 1.401339, 16.318418], [9.213262, -0.640816, 17.089404], [7.668427, 4.268589, 17.836693], [9.252961, 2.132074, 18.506313], [7.679454, 0.042782, 19.198374], [9.246023, -2.065053, 19.907061], [7.673146, 5.903694, 0.382631], [9.251264, 3.801053, 1.092734], [7.677903, 1.701086, 1.788488], [9.250985, -0.41273, 2.458876], [7.676931, 4.484138, 3.235985], [9.271403, 2.423372, 3.927224], [7.69809, 0.25611, 4.508793], [7.523126, -1.234076, 15.012518], [7.825951, 3.287166, 13.813124], [6.244471, 1.050874, 13.606119], [7.995251, -1.061325, 12.57965], [6.327531, 3.842729, 11.822827], [7.917155, 1.715411, 11.24012], [6.348604, -0.337277, 10.567396], [7.90652, 4.496771, 9.800525], [6.318757, 2.482999, 9.046879], [7.891275, 0.36898, 8.523217], [6.480129, 5.234275, 7.730739], [7.76464, 3.054802, 6.216855], [6.215083, 0.834837, 6.500762], [9.214242, 5.197995, 5.22952]]}}], "run_times": ["r²SCAN equation of state in the DFT code (1 atoms): 13 s on 16 vCPUs (Intel Xeon).", "vibrations with the learned potential PET-OMat (128 atoms): 84 s on 16 vCPUs (AMD EPYC).", "search for sites, and vibrations, with the learned potential PET-OMat, 4 runs (84 to 128 atoms): 104 to 198 s each on 16 vCPUs (AMD EPYC).", "r²SCAN relaxation, 10 runs (84 to 128 atoms): 46 to 1,232 s each on 16 vCPUs (AMD EPYC, Intel Xeon).", "search for the boundary's structure with the learned potential PET-OMat, 3 runs (84 to 108 atoms): 34 to 50 s each on 16 vCPUs (AMD EPYC).", "r²SCAN relaxation, 3 runs (96 atoms): 144 to 409 s each on 60 vCPUs (AMD EPYC)."]}